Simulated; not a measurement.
{"material": "Al in hcp Co at 800 K", "family": "solutes at the grain boundaries of liners, plugs and other chip metals", "design": {"metal": "hcp Co", "solute": "Al", "kelvin": 800}, "subject": "A solute's segregation to high-angle grain boundaries of a metal", "method": "The DFT code: r²SCAN with PAW at 420 eV and Gaussian smearing of 0.2 eV, extrapolated to none, with spin where the host is Co, and a starting spin on solutes that may keep one. One solute lies in a crystal of 96 to 128 atoms, or at one of three high-angle boundaries in a periodic bicrystal of 80 to 112. The learned potential PET-OMat (or PET-MAD, for Ti, and for O and F in Co, Mo and W) picks up to four sites at each, and DFT relaxes them. The boundaries' widths, the harmonic vibrations and the thermal expansion come from such a potential. White and Coghlan's isotherm combines the sites. Each energy is corrected, from DFT's stress, for the strain that the cell would release if the grain could swell or the boundary widen. The boundary's stiffness is the potential's.", "check_against_measurements": {"summary": "No usable free energy of one solute was found measured in any of these metals, so the checks are on others. On fourteen pairs in Cu, Ni, Al, Pt and Nb, the change between two solutes was 0.28 eV off, against 0.46 for predicting no change, and on ten in Fe it was 0.55 against 0.35, mostly since P and S were 1.1 and 0.7 eV too strong, with nearly every large change in the right direction. The measured values were about 0.6 of ours, so the error grows with the strength. Four pairs in hcp metals were checked, which is too few for a verdict. Ca and Y in Mg (−0.37 and −0.25 eV) were near the −0.32 and −0.27 that we derived from single boundaries' profiles (Mouhib 2024, whose own value from the peak is about −0.16, and Robson 2016). Co and Cr in Zr were too strong by 1.2 and 0.5 eV, against tracer diffusion's −0.07 and 0 (Corvalán Moya 2007), and the cause is unchecked. In an as-grown Ru film, which needn't be at equilibrium, one impurity that segregates in our calculation wasn't enriched at the boundaries (Wang and co-workers). Nothing checks the deepest site or the added volume, and the clean boundaries' energies, which the reports print, failed a check against hot metals, by threefold in W and Mo.", "properties": {"free energy of segregation to the boundaries": {"bar": "unchecked", "least_change_taken_as_resolved": "0.7 eV"}}, "failed": {"a clean boundary's energy": "an error in a change of 0.60 in the logarithm, against a bar of 0.30 and 0.50 for predicting no change"}}, "limits": "Three ordered boundaries stand for a polycrystal's. The sites fill independently, so solutes neither attract nor repel one another, beyond their own images 5 to 10 Å away. Whether the solute would dissolve or precipitate isn't tested. A site is set aside if the boundary rebuilds around it and stays so without the solute. In the small cell one grain can slide about 1 Å towards a solute. Such sites are kept, and their number is rough. A solute with no preference comes out near −0.05 eV, since the sites that are counted can make several monolayers. The boundaries in Ti, hcp Co and Au include twins or other boundaries of low energy, since some that are more general rebuild in the potential. r²SCAN in the DFT code gives hcp Co a fault of −75 mJ/m², against a measured 27 (Korner 1983), and magnetises Pd, which is held nonmagnetic here. The causes are unchecked. A solute with spin starts from one state in each cell, and no lower one is sought. In test cells of non-magnetic metals, of which only Cu's had a grain boundary, other starts lowered none by more than 0.13 eV, except Co in Au (0.7 eV). At the twist boundaries of Ti and hcp Co, the k-mesh lacks some of the cell's symmetry along its long axis, which the DFT code may warn of. The effect wasn't measured.", "values": [{"property": "volume that one dissolved atom adds", "value": 2.533, "unit": "Å³"}, {"property": "free energy of segregation to the boundaries", "value": -0.147, "unit": "eV"}, {"property": "segregation energy at the deepest site that was calculated", "value": -0.228, "unit": "eV"}], "free_energy_of_segregation_eV_by_kelvin": {"400": -0.125, "500": -0.13, "600": -0.135, "700": -0.141, "800": -0.147, "900": -0.152}, "report": "Co is hcp here, with a = 2.471 Å, c = 4.017 Å and a bulk modulus of 233 GPa, and is ferromagnetic, with 1.88 µB an atom.\nIn the grain, Al (in place of one Co, 12 neighbours at 2.50–2.51 Å and the next at 3.49) changes the volume by +2.53 Å³, or +24% of one Co atom's. The learned potential PET-OMat relaxed that cell, and r²SCAN relaxed it further.\nThe energy to move one Al from the grain to each site, without vibrations, so that a negative one attracts it. The learned potential PET-OMat picked and first relaxed these sites, and r²SCAN in the DFT code relaxed them further wherever its forces asked for that. A site's number names a place in that clean boundary, and is the same for every solute in this metal. Its count can take in other sites that are nearly alike.\n  (11-22) twin, clean 0.46 J/m² at 0 K:\n    -0.15 eV, counted as 9.9 sites/nm² (in place of one Co, 0.0 Å from site 3, with like sites only 2.48 Å apart, 12 neighbours at 2.51–2.58 Å and the next at 3.45)\n    -0.07 eV, counted as 49.5 sites/nm² (in place of one Co, 0.0 Å from site 5, with like sites only 2.46 Å apart, 12 neighbours at 2.49–2.54 Å and the next at 3.44)\n    -0.04 eV, counted as 19.8 sites/nm² (in place of one Co, 0.0 Å from site 1, with like sites only 2.31 Å apart, 11 neighbours at 2.40–2.59 Å and the next at 3.35)\n    Sites set aside, since the metal stayed rebuilt in the potential once the solute was gone: 1.\n  (10-13) twin, clean 0.31 J/m² at 0 K:\n    -0.23 eV, counted as 5.3 sites/nm² (in place of one Co, 0.0 Å from site 4, with like sites only 2.47 Å apart, 12 neighbours at 2.51–2.58 Å and the next at 3.51)\n    -0.09 eV, counted as 21.4 sites/nm² (in place of one Co, 0.0 Å from site 2, with like sites only 2.47 Å apart, 12 neighbours at 2.46–2.61 Å and the next at 3.43)\n    -0.06 eV, counted as 10.7 sites/nm² (in place of one Co, 0.0 Å from site 1, with like sites only 2.33 Å apart, 11 neighbours at 2.39–2.52 Å and the next at 3.38)\n  Σ7(0001) twist, clean 0.39 J/m² at 0 K:\n    +0.02 eV, counted as 5.4 sites/nm² (in place of one Co, 0.0 Å from site 3, 12 neighbours at 2.44–2.55 Å and the next at 3.46)\n    +0.04 eV, counted as 16.2 sites/nm² (in place of one Co, 0.0 Å from site 1, with like sites only 2.26 Å apart, 10 neighbours at 2.33–2.58 Å and the next at 2.83)\n    +0.07 eV, counted as 16.2 sites/nm² (in place of one Co, 0.1 Å from site 2, with like sites only 2.35 Å apart, 13 neighbours at 2.37–3.08 Å and the next at 3.46)\nTo the three boundaries together, at 800 K and a quarter of a monolayer, the free energy of segregation is -0.15 eV. It would be -0.16 without the vibrations and thermal expansion, which are the learned potential's, on the structures that it relaxed.", "cells": [{"cell": "clean grain", "dft_version": "0.2.0", "k_mesh": [7, 7, 5], "energy_eV": -492626.2541884353, "stress_GPa": [[-0.0817, 0.0, -0.0], [0.0, -0.0817, -0.0], [-0.0, -0.0, -0.3744]], "total_site_moment_bohr_magnetons": 180.86, "start_made_by": "the ideal lattice", "start_angstrom": {"symbols": ["Co", "Co", "Co", "Co", "Co", "Co", "Co", "Co", "Co", "Co", "Co", "Co", "Co", "Co", "Co", "Co", "Co", "Co", "Co", "Co", "Co", "Co", "Co", "Co", "Co", "Co", "Co", "Co", "Co", "Co", "Co", "Co", "Co", "Co", "Co", "Co", "Co", "Co", "Co", "Co", "Co", "Co", "Co", "Co", "Co", "Co", "Co", "Co", "Co", "Co", "Co", "Co", "Co", "Co", "Co", "Co", "Co", "Co", "Co", "Co", "Co", "Co", "Co", "Co", "Co", "Co", "Co", "Co", "Co", "Co", "Co", "Co", "Co", "Co", "Co", "Co", "Co", "Co", "Co", "Co", "Co", "Co", "Co", "Co", "Co", "Co", "Co", "Co", "Co", "Co", "Co", "Co", "Co", "Co", "Co", "Co"], "cell": [[9.8848, 0.0, 0.0], [-4.9424, 8.560488, 0.0], [0.0, 0.0, 12.0507]], "positions": [[0.0, 0.0, 0.0], [0.0, 1.426748, 2.00845], [0.0, 0.0, 4.0169], [0.0, 1.426748, 6.02535], [0.0, 0.0, 8.0338], [0.0, 1.426748, 10.04225], [-1.2356, 2.140122, 0.0], [-1.2356, 3.56687, 2.00845], [-1.2356, 2.140122, 4.0169], [-1.2356, 3.56687, 6.02535], [-1.2356, 2.140122, 8.0338], [-1.2356, 3.56687, 10.04225], [-2.4712, 4.280244, 0.0], [-2.4712, 5.706992, 2.00845], [-2.4712, 4.280244, 4.0169], [-2.4712, 5.706992, 6.02535], [-2.4712, 4.280244, 8.0338], [-2.4712, 5.706992, 10.04225], [-3.7068, 6.420366, 0.0], [-3.7068, 7.847114, 2.00845], [-3.7068, 6.420366, 4.0169], [-3.7068, 7.847114, 6.02535], [-3.7068, 6.420366, 8.0338], [-3.7068, 7.847114, 10.04225], [2.4712, 0.0, 0.0], [2.4712, 1.426748, 2.00845], [2.4712, 0.0, 4.0169], [2.4712, 1.426748, 6.02535], [2.4712, 0.0, 8.0338], [2.4712, 1.426748, 10.04225], [1.2356, 2.140122, 0.0], [1.2356, 3.56687, 2.00845], [1.2356, 2.140122, 4.0169], [1.2356, 3.56687, 6.02535], [1.2356, 2.140122, 8.0338], [1.2356, 3.56687, 10.04225], [0.0, 4.280244, 0.0], [0.0, 5.706992, 2.00845], [0.0, 4.280244, 4.0169], [0.0, 5.706992, 6.02535], [0.0, 4.280244, 8.0338], [0.0, 5.706992, 10.04225], [-1.2356, 6.420366, 0.0], [-1.2356, 7.847114, 2.00845], [-1.2356, 6.420366, 4.0169], [-1.2356, 7.847114, 6.02535], [-1.2356, 6.420366, 8.0338], [-1.2356, 7.847114, 10.04225], [4.9424, 0.0, 0.0], [4.9424, 1.426748, 2.00845], [4.9424, 0.0, 4.0169], [4.9424, 1.426748, 6.02535], [4.9424, 0.0, 8.0338], [4.9424, 1.426748, 10.04225], [3.7068, 2.140122, 0.0], [3.7068, 3.56687, 2.00845], [3.7068, 2.140122, 4.0169], [3.7068, 3.56687, 6.02535], [3.7068, 2.140122, 8.0338], [3.7068, 3.56687, 10.04225], [2.4712, 4.280244, 0.0], [2.4712, 5.706992, 2.00845], [2.4712, 4.280244, 4.0169], [2.4712, 5.706992, 6.02535], [2.4712, 4.280244, 8.0338], [2.4712, 5.706992, 10.04225], [1.2356, 6.420366, 0.0], [1.2356, 7.847114, 2.00845], [1.2356, 6.420366, 4.0169], [1.2356, 7.847114, 6.02535], [1.2356, 6.420366, 8.0338], [1.2356, 7.847114, 10.04225], [7.4136, 0.0, 0.0], [7.4136, 1.426748, 2.00845], [7.4136, 0.0, 4.0169], [7.4136, 1.426748, 6.02535], [7.4136, 0.0, 8.0338], [7.4136, 1.426748, 10.04225], [6.178, 2.140122, 0.0], [6.178, 3.56687, 2.00845], [6.178, 2.140122, 4.0169], [6.178, 3.56687, 6.02535], [6.178, 2.140122, 8.0338], [6.178, 3.56687, 10.04225], [4.9424, 4.280244, 0.0], [4.9424, 5.706992, 2.00845], [4.9424, 4.280244, 4.0169], [4.9424, 5.706992, 6.02535], [4.9424, 4.280244, 8.0338], [4.9424, 5.706992, 10.04225], [3.7068, 6.420366, 0.0], [3.7068, 7.847114, 2.00845], [3.7068, 6.420366, 4.0169], [3.7068, 7.847114, 6.02535], [3.7068, 6.420366, 8.0338], [3.7068, 7.847114, 10.04225]]}, "relaxed_by_dft_angstrom": {"symbols": ["Co", "Co", "Co", "Co", "Co", "Co", "Co", "Co", "Co", "Co", "Co", "Co", "Co", "Co", "Co", "Co", "Co", "Co", "Co", "Co", "Co", "Co", "Co", "Co", "Co", "Co", "Co", "Co", "Co", "Co", "Co", "Co", "Co", "Co", "Co", "Co", "Co", "Co", "Co", "Co", "Co", "Co", "Co", "Co", "Co", "Co", "Co", "Co", "Co", "Co", "Co", "Co", "Co", "Co", "Co", "Co", "Co", "Co", "Co", "Co", "Co", "Co", "Co", "Co", "Co", "Co", "Co", "Co", "Co", "Co", "Co", "Co", "Co", "Co", "Co", "Co", "Co", "Co", "Co", "Co", "Co", "Co", "Co", "Co", "Co", "Co", "Co", "Co", "Co", "Co", "Co", "Co", "Co", "Co", "Co", "Co"], "cell": [[9.8848, 0.0, 0.0], [-4.9424, 8.560488, 0.0], [0.0, 0.0, 12.0507]], "positions": [[-0.0, 0.0, -0.0], [-0.0, 1.426748, 2.00845], [-0.0, 0.0, 4.0169], [-0.0, 1.426748, 6.02535], [-0.0, 0.0, 8.0338], [-0.0, 1.426748, 10.04225], [-1.2356, 2.140122, -0.0], [-1.2356, 3.56687, 2.00845], [-1.2356, 2.140122, 4.0169], [-1.2356, 3.56687, 6.02535], [-1.2356, 2.140122, 8.0338], [-1.2356, 3.56687, 10.04225], [-2.4712, 4.280244, -0.0], [-2.4712, 5.706992, 2.00845], [-2.4712, 4.280244, 4.0169], [-2.4712, 5.706992, 6.02535], [-2.4712, 4.280244, 8.0338], [-2.4712, 5.706992, 10.04225], [-3.7068, 6.420366, -0.0], [-3.7068, 7.847114, 2.00845], [-3.7068, 6.420366, 4.0169], [-3.7068, 7.847114, 6.02535], [-3.7068, 6.420366, 8.0338], [-3.7068, 7.847114, 10.04225], [2.4712, 0.0, -0.0], [2.4712, 1.426748, 2.00845], [2.4712, 0.0, 4.0169], [2.4712, 1.426748, 6.02535], [2.4712, 0.0, 8.0338], [2.4712, 1.426748, 10.04225], [1.2356, 2.140122, -0.0], [1.2356, 3.56687, 2.00845], [1.2356, 2.140122, 4.0169], [1.2356, 3.56687, 6.02535], [1.2356, 2.140122, 8.0338], [1.2356, 3.56687, 10.04225], [-0.0, 4.280244, -0.0], [-0.0, 5.706992, 2.00845], [-0.0, 4.280244, 4.0169], [-0.0, 5.706992, 6.02535], [-0.0, 4.280244, 8.0338], [-0.0, 5.706992, 10.04225], [-1.2356, 6.420366, -0.0], [-1.2356, 7.847114, 2.00845], [-1.2356, 6.420366, 4.0169], [-1.2356, 7.847114, 6.02535], [-1.2356, 6.420366, 8.0338], [-1.2356, 7.847114, 10.04225], [4.9424, 0.0, -0.0], [4.9424, 1.426748, 2.00845], [4.9424, 0.0, 4.0169], [4.9424, 1.426748, 6.02535], [4.9424, 0.0, 8.0338], [4.9424, 1.426748, 10.04225], [3.7068, 2.140122, -0.0], [3.7068, 3.56687, 2.00845], [3.7068, 2.140122, 4.0169], [3.7068, 3.56687, 6.02535], [3.7068, 2.140122, 8.0338], [3.7068, 3.56687, 10.04225], [2.4712, 4.280244, -0.0], [2.4712, 5.706992, 2.00845], [2.4712, 4.280244, 4.0169], [2.4712, 5.706992, 6.02535], [2.4712, 4.280244, 8.0338], [2.4712, 5.706992, 10.04225], [1.2356, 6.420366, -0.0], [1.2356, 7.847114, 2.00845], [1.2356, 6.420366, 4.0169], [1.2356, 7.847114, 6.02535], [1.2356, 6.420366, 8.0338], [1.2356, 7.847114, 10.04225], [7.4136, 0.0, -0.0], [7.4136, 1.426748, 2.00845], [7.4136, 0.0, 4.0169], [7.4136, 1.426748, 6.02535], [7.4136, 0.0, 8.0338], [7.4136, 1.426748, 10.04225], [6.178, 2.140122, -0.0], [6.178, 3.56687, 2.00845], [6.178, 2.140122, 4.0169], [6.178, 3.56687, 6.02535], [6.178, 2.140122, 8.0338], [6.178, 3.56687, 10.04225], [4.9424, 4.280244, -0.0], [4.9424, 5.706992, 2.00845], [4.9424, 4.280244, 4.0169], [4.9424, 5.706992, 6.02535], [4.9424, 4.280244, 8.0338], [4.9424, 5.706992, 10.04225], [3.7068, 6.420366, -0.0], [3.7068, 7.847114, 2.00845], [3.7068, 6.420366, 4.0169], [3.7068, 7.847114, 6.02535], [3.7068, 6.420366, 8.0338], [3.7068, 7.847114, 10.04225]]}}, {"cell": "grain with one Al", "site": "in place of one Co, 12 neighbours at 2.50–2.51 Å and the next at 3.49", "energy_from_the_grain_eV": 0.0, "dft_version": "0.2.0", "k_mesh": [7, 7, 5], "energy_eV": -488035.6413457362, "stress_GPa": [[-0.6547, -0.0, -0.0], [-0.0, -0.6547, -0.0], [-0.0, -0.0, -0.9615]], "total_site_moment_bohr_magnetons": 178.17, "start_made_by": "relaxation in the learned potential PET-OMat", "start_angstrom": {"symbols": ["Al", "Co", "Co", "Co", "Co", "Co", "Co", "Co", "Co", "Co", "Co", "Co", "Co", "Co", "Co", "Co", "Co", "Co", "Co", "Co", "Co", "Co", "Co", "Co", "Co", "Co", "Co", "Co", "Co", "Co", "Co", "Co", "Co", "Co", "Co", "Co", "Co", "Co", "Co", "Co", "Co", "Co", "Co", "Co", "Co", "Co", "Co", "Co", "Co", "Co", "Co", "Co", "Co", "Co", "Co", "Co", "Co", "Co", "Co", "Co", "Co", "Co", "Co", "Co", "Co", "Co", "Co", "Co", "Co", "Co", "Co", "Co", "Co", "Co", "Co", "Co", "Co", "Co", "Co", "Co", "Co", "Co", "Co", "Co", "Co", "Co", "Co", "Co", "Co", "Co", "Co", "Co", "Co", "Co", "Co", "Co"], "cell": [[9.8848, 0.0, 0.0], [-4.9424, 8.560488, 0.0], [0.0, 0.0, 12.0507]], "positions": [[0.000944, 0.003896, 0.004883], [0.000944, 1.446161, 2.052705], [0.000944, 0.003896, 4.02858], [0.000944, 1.43205, 6.030233], [0.000944, 0.003896, 8.031886], [0.000944, 1.446161, 10.007761], [-1.248745, 2.171547, 0.004883], [-1.23466, 3.574314, 2.017205], [-1.237012, 2.146207, 4.02597], [-1.234427, 3.572126, 6.030233], [-1.237012, 2.146207, 8.034496], [-1.23466, 3.574314, 10.043261], [-2.467254, 4.285873, 0.004883], [-2.467186, 5.709111, 2.017205], [-2.470523, 4.283986, 4.024375], [-2.468964, 5.710407, 6.030233], [-2.470523, 4.283986, 8.036091], [-2.467186, 5.709111, 10.043261], [-3.68906, 6.398296, 0.004883], [-3.692418, 7.843252, 2.052705], [-3.705139, 6.421128, 4.02597], [-3.704638, 7.850307, 6.030233], [-3.705139, 6.421128, 8.034496], [-3.692418, 7.843252, 10.007761], [2.503029, 0.002334, 0.004883], [2.469874, 1.429334, 2.00779], [2.475217, 0.004842, 4.02597], [2.472901, 1.431081, 6.030233], [2.475217, 0.004842, 8.034496], [2.469874, 1.429334, 10.052676], [1.250633, 2.171547, 0.004883], [1.236548, 3.574314, 2.017205], [1.2389, 2.146207, 4.02597], [1.236315, 3.572126, 6.030233], [1.2389, 2.146207, 8.034496], [1.236548, 3.574314, 10.043261], [0.000944, 4.288674, 0.004883], [0.000944, 5.710888, 2.015766], [0.000944, 4.284673, 4.022989], [0.000944, 5.710888, 6.030233], [0.000944, 4.284673, 8.037477], [0.000944, 5.710888, 10.0447], [-1.23073, 6.421996, 0.004883], [-1.231582, 7.84924, 2.017205], [-1.234195, 6.423996, 4.022989], [-1.233593, 7.850132, 6.030233], [-1.234195, 6.423996, 8.037477], [-1.231582, 7.84924, 10.043261], [4.943344, 0.00043, 0.004883], [4.943344, 1.429706, 2.014751], [4.943344, 0.004204, 4.024375], [4.943344, 1.431636, 6.030233], [4.943344, 0.004204, 8.036091], [4.943344, 1.429706, 10.045715], [3.7111, 2.145956, 0.004883], [3.706931, 3.571236, 2.014751], [3.70706, 2.143624, 4.01968], [3.708603, 3.57027, 6.030233], [3.70706, 2.143624, 8.040786], [3.706931, 3.571236, 10.045715], [2.469142, 4.285873, 0.004883], [2.469074, 5.709111, 2.017205], [2.472411, 4.283986, 4.024375], [2.470851, 5.710407, 6.030233], [2.472411, 4.283986, 8.036091], [2.469074, 5.709111, 10.043261], [1.232618, 6.421996, 0.004883], [1.23347, 7.84924, 2.017205], [1.236083, 6.423996, 4.022989], [1.235481, 7.850132, 6.030233], [1.236083, 6.423996, 8.037477], [1.23347, 7.84924, 10.043261], [7.383659, 0.002334, 0.004883], [7.416814, 1.429334, 2.00779], [7.411471, 0.004842, 4.02597], [7.413787, 1.431081, 6.030233], [7.411471, 0.004842, 8.034496], [7.416814, 1.429334, 10.052676], [6.175588, 2.145956, 0.004883], [6.179757, 3.571236, 2.014751], [6.179627, 2.143624, 4.01968], [6.178085, 3.57027, 6.030233], [6.179627, 2.143624, 8.040786], [6.179757, 3.571236, 10.045715], [4.943344, 4.280265, 0.004883], [4.943344, 5.713509, 2.00779], [4.943344, 4.28493, 4.01968], [4.943344, 5.710014, 6.030233], [4.943344, 4.28493, 8.040786], [4.943344, 5.713509, 10.052676], [3.690948, 6.398296, 0.004883], [3.694306, 7.843252, 2.052705], [3.707026, 6.421128, 4.02597], [3.706526, 7.850307, 6.030233], [3.707026, 6.421128, 8.034496], [3.694306, 7.843252, 10.007761]]}, "relaxed_by_dft_angstrom": {"symbols": ["Al", "Co", "Co", "Co", "Co", "Co", "Co", "Co", "Co", "Co", "Co", "Co", "Co", "Co", "Co", "Co", "Co", "Co", "Co", "Co", "Co", "Co", "Co", "Co", "Co", "Co", "Co", "Co", "Co", "Co", "Co", "Co", "Co", "Co", "Co", "Co", "Co", "Co", "Co", "Co", "Co", "Co", "Co", "Co", "Co", "Co", "Co", "Co", "Co", "Co", "Co", "Co", "Co", "Co", "Co", "Co", "Co", "Co", "Co", "Co", "Co", "Co", "Co", "Co", "Co", "Co", "Co", "Co", "Co", "Co", "Co", "Co", "Co", "Co", "Co", "Co", "Co", "Co", "Co", "Co", "Co", "Co", "Co", "Co", "Co", "Co", "Co", "Co", "Co", "Co", "Co", "Co", "Co", "Co", "Co", "Co"], "cell": [[9.8848, 0.0, 0.0], [-4.9424, 8.560488, 0.0], [0.0, 0.0, 12.0507]], "positions": [[0.000944, 0.003896, 0.004883], [0.000944, 1.441454, 2.05756], [0.000944, 0.003896, 4.051973], [0.000944, 1.437339, 6.030233], [0.000944, 0.003896, 8.008493], [0.000944, 1.441454, 10.002906], [-1.243969, 2.172108, 0.004883], [-1.235118, 3.577445, 2.014394], [-1.236706, 2.145909, 4.017248], [-1.234827, 3.572103, 6.030233], [-1.236706, 2.145909, 8.043218], [-1.235118, 3.577445, 10.046072], [-2.471134, 4.283634, 0.004883], [-2.464703, 5.707149, 2.014394], [-2.469904, 4.284344, 4.023438], [-2.469184, 5.710072, 6.030233], [-2.469904, 4.284344, 8.037028], [-2.464703, 5.707149, 10.046072], [-3.686186, 6.402152, 0.004883], [-3.696495, 7.845606, 2.05756], [-3.705243, 6.421541, 4.017248], [-3.700058, 7.847663, 6.030233], [-3.705243, 6.421541, 8.043218], [-3.696495, 7.845606, 10.002906], [2.501127, -0.002083, 0.004883], [2.472411, 1.430798, 2.00892], [2.474807, 0.004726, 4.017248], [2.472137, 1.43064, 6.030233], [2.474807, 0.004726, 8.043218], [2.472411, 1.430798, 10.051546], [1.245857, 2.172108, 0.004883], [1.237006, 3.577445, 2.014394], [1.238594, 2.145909, 4.017248], [1.236715, 3.572103, 6.030233], [1.238594, 2.145909, 8.043218], [1.237006, 3.577445, 10.046072], [0.000944, 4.298654, 0.004883], [0.000944, 5.710888, 2.022473], [0.000944, 4.28453, 4.02671], [0.000944, 5.710888, 6.030233], [0.000944, 4.28453, 8.033756], [0.000944, 5.710888, 10.037993], [-1.222087, 6.417005, 0.004883], [-1.228641, 7.848071, 2.014394], [-1.234318, 6.424067, 4.02671], [-1.233413, 7.85049, 6.030233], [-1.234318, 6.424067, 8.033756], [-1.228641, 7.848071, 10.046072], [4.943344, 0.00491, 0.004883], [4.943344, 1.430714, 2.014865], [4.943344, 0.003489, 4.023438], [4.943344, 1.430549, 6.030233], [4.943344, 0.003489, 8.037028], [4.943344, 1.430714, 10.045601], [3.714223, 2.147759, 0.004883], [3.707804, 3.570732, 2.014865], [3.707282, 2.143752, 4.020798], [3.707661, 3.570814, 6.030233], [3.707282, 2.143752, 8.039668], [3.707804, 3.570732, 10.045601], [2.473021, 4.283634, 0.004883], [2.466591, 5.707149, 2.014394], [2.471792, 4.284344, 4.023438], [2.471072, 5.710072, 6.030233], [2.471792, 4.284344, 8.037028], [2.466591, 5.707149, 10.046072], [1.223975, 6.417005, 0.004883], [1.230529, 7.848071, 2.014394], [1.236206, 6.424067, 4.02671], [1.235301, 7.85049, 6.030233], [1.236206, 6.424067, 8.033756], [1.230529, 7.848071, 10.046072], [7.385561, -0.002083, 0.004883], [7.414277, 1.430798, 2.00892], [7.411881, 0.004726, 4.017248], [7.414551, 1.43064, 6.030233], [7.411881, 0.004726, 8.043218], [7.414277, 1.430798, 10.051546], [6.172465, 2.147759, 0.004883], [6.178884, 3.570732, 2.014865], [6.179405, 2.143752, 4.020798], [6.179027, 3.570814, 6.030233], [6.179405, 2.143752, 8.039668], [6.178884, 3.570732, 10.045601], [4.943344, 4.276659, 0.004883], [4.943344, 5.71058, 2.00892], [4.943344, 4.284673, 4.020798], [4.943344, 5.710896, 6.030233], [4.943344, 4.284673, 8.039668], [4.943344, 5.71058, 10.051546], [3.688074, 6.402152, 0.004883], [3.698383, 7.845606, 2.05756], [3.707131, 6.421541, 4.017248], [3.701946, 7.847663, 6.030233], [3.707131, 6.421541, 8.043218], [3.698383, 7.845606, 10.002906]]}}, {"cell": "clean (11-22) twin boundary", "dft_version": "0.2.0", "k_mesh": [5, 5, 2], "energy_eV": -410519.5424346271, "stress_GPa": [[1.3604, -0.0, -0.0], [-0.0, 0.4799, -0.1752], [-0.0, -0.1752, 0.0908]], "total_site_moment_bohr_magnetons": 152.52, "start_made_by": "relaxation in the learned potential PET-OMat", "start_angstrom": {"symbols": ["Co", "Co", "Co", "Co", "Co", "Co", "Co", "Co", "Co", "Co", "Co", "Co", "Co", "Co", "Co", "Co", "Co", "Co", "Co", "Co", "Co", "Co", "Co", "Co", "Co", "Co", "Co", "Co", "Co", "Co", "Co", "Co", "Co", "Co", "Co", "Co", "Co", "Co", "Co", "Co", "Co", "Co", "Co", "Co", "Co", "Co", "Co", "Co", "Co", "Co", "Co", "Co", "Co", "Co", "Co", "Co", "Co", "Co", "Co", "Co", "Co", "Co", "Co", "Co", "Co", "Co", "Co", "Co", "Co", "Co", "Co", "Co", "Co", "Co", "Co", "Co", "Co", "Co", "Co", "Co"], "cell": [[4.280244, 4.716176, -0.0], [-4.280244, 4.716176, -0.0], [0.0, 0.786029, 21.322806]], "positions": [[0.723944, 2.575243, 16.57412], [1.429356, 4.933331, 16.57412], [-1.423323, 6.639956, 17.659697], [-0.703622, 8.998044, 17.659697], [-3.556902, 5.983425, 18.693677], [1.429957, 3.625337, 18.693677], [2.86173, 5.321001, 19.757704], [-0.70843, 7.679089, 19.757704], [0.722395, 4.665199, 20.803039], [-2.849339, 7.023287, 20.803039], [2.862517, 3.218918, 0.538792], [-0.709217, 5.577006, 0.538792], [0.721608, 2.563116, 1.584127], [-2.848552, 4.921204, 1.584127], [-1.41678, 6.616868, 2.648154], [3.570079, 4.25878, 2.648154], [0.716799, 1.244161, 3.682134], [1.4365, 3.602249, 3.682134], [-1.416178, 5.308874, 4.767712], [-0.710766, 7.666962, 4.767712], [3.580911, 5.60091, 15.579038], [-1.427612, 7.958998, 15.579038], [0.703545, 3.863299, 14.423604], [-2.830489, 6.221387, 14.423604], [-1.425213, 7.945922, 13.262714], [-0.701731, 5.587834, 13.262714], [0.724181, 2.568097, 12.275909], [1.429119, 4.926185, 12.275909], [-1.421159, 6.626844, 11.177672], [-0.705785, 8.984932, 11.177672], [0.718963, 1.257273, 10.164159], [1.434337, 3.615361, 10.164159], [-1.415941, 5.31602, 9.065922], [-0.711003, 7.674108, 9.065922], [0.714909, 4.65437, 8.079118], [1.438391, 2.296283, 8.079118], [2.843667, 4.020818, 6.918227], [-0.690367, 6.378906, 6.918227], [1.440789, 2.283207, 5.762793], [-3.567734, 4.641295, 5.762793], [0.723944, 7.291419, 16.57412], [-2.850888, 4.933331, 16.57412], [2.856921, 6.639956, 17.659697], [-0.703622, 4.281868, 17.659697], [0.723342, 5.983425, 18.693677], [1.429957, 8.341513, 18.693677], [-1.418514, 5.321001, 19.757704], [-0.70843, 2.962913, 19.757704], [0.722395, 9.381375, 20.803039], [1.430905, 7.023287, 20.803039], [-1.417727, 3.218918, 0.538792], [-0.709217, 0.86083, 0.538792], [0.721608, 7.279292, 1.584127], [1.431692, 4.921204, 1.584127], [-1.41678, 1.900692, 2.648154], [-0.710165, 4.25878, 2.648154], [0.716799, 5.960337, 3.682134], [-2.843743, 3.602249, 3.682134], [2.864065, 5.308874, 4.767712], [-0.710766, 2.950786, 4.767712], [-0.699333, 5.60091, 15.579038], [-1.427612, 3.242822, 15.579038], [0.703545, 8.579475, 14.423604], [1.449755, 6.221387, 14.423604], [-1.425213, 3.229747, 13.262714], [3.578513, 5.587834, 13.262714], [0.724181, 7.284273, 12.275909], [-2.851125, 4.926185, 12.275909], [2.859085, 6.626844, 11.177672], [-0.705785, 4.268756, 11.177672], [0.718963, 5.973449, 10.164159], [-2.845907, 3.615361, 10.164159], [2.864303, 5.31602, 9.065922], [-0.711003, 2.957932, 9.065922], [-3.565335, 4.65437, 8.079118], [1.438391, 7.012458, 8.079118], [-1.436577, 4.020818, 6.918227], [-0.690367, 1.66273, 6.918227], [1.440789, 6.999383, 5.762793], [0.71251, 4.641295, 5.762793]]}, "relaxed_by_dft_angstrom": {"symbols": ["Co", "Co", "Co", "Co", "Co", "Co", "Co", "Co", "Co", "Co", "Co", "Co", "Co", "Co", "Co", "Co", "Co", "Co", "Co", "Co", "Co", "Co", "Co", "Co", "Co", "Co", "Co", "Co", "Co", "Co", "Co", "Co", "Co", "Co", "Co", "Co", "Co", "Co", "Co", "Co", "Co", "Co", "Co", "Co", "Co", "Co", "Co", "Co", "Co", "Co", "Co", "Co", "Co", "Co", "Co", "Co", "Co", "Co", "Co", "Co", "Co", "Co", "Co", "Co", "Co", "Co", "Co", "Co", "Co", "Co", "Co", "Co", "Co", "Co", "Co", "Co", "Co", "Co", "Co", "Co"], "cell": [[4.280244, 4.716176, 0.0], [-4.280244, 4.716176, 0.0], [0.0, 0.786029, 21.322806]], "positions": [[0.732962, 2.529974, 16.562484], [1.420337, 4.888062, 16.562484], [-1.426936, 6.599823, 17.658093], [-0.700009, 8.957911, 17.658093], [-3.56011, 5.962594, 18.68955], [1.433165, 3.604506, 18.68955], [2.861705, 5.31477, 19.758347], [-0.708406, 7.672858, 19.758347], [0.724321, 4.660887, 20.80102], [-2.851266, 7.018975, 20.80102], [2.864443, 3.22323, 0.540811], [-0.711144, 5.581318, 0.540811], [0.721583, 2.569347, 1.583484], [-2.848528, 4.927435, 1.583484], [-1.419988, 6.637699, 2.652281], [3.573287, 4.279611, 2.652281], [0.713186, 1.284294, 3.683738], [1.440113, 3.642382, 3.683738], [-1.40716, 5.354143, 4.779347], [-0.719785, 7.712231, 4.779347], [3.563577, 5.572901, 15.574572], [-1.410278, 7.930989, 15.574572], [0.697778, 3.814383, 14.421093], [-2.824722, 6.172471, 14.421093], [-1.410593, 7.943969, 13.262418], [-0.716351, 5.585881, 13.262418], [0.733114, 2.537089, 12.284213], [1.420186, 4.895177, 12.284213], [-1.429402, 6.611504, 11.176826], [-0.697543, 8.969592, 11.176826], [0.71072, 1.272613, 10.165005], [1.442579, 3.630701, 10.165005], [-1.407008, 5.347028, 9.057618], [-0.719936, 7.705116, 9.057618], [0.729529, 4.656324, 8.079413], [1.423771, 2.298236, 8.079413], [2.8379, 4.069734, 6.920738], [-0.6846, 6.427822, 6.920738], [1.423455, 2.311216, 5.76726], [-3.5504, 4.669304, 5.76726], [0.732962, 7.24615, 16.562484], [-2.859907, 4.888062, 16.562484], [2.853308, 6.599823, 17.658093], [-0.700009, 4.241735, 17.658093], [0.720134, 5.962594, 18.68955], [1.433165, 8.320682, 18.68955], [-1.418539, 5.31477, 19.758347], [-0.708406, 2.956682, 19.758347], [0.724321, 9.377063, 20.80102], [1.428978, 7.018975, 20.80102], [-1.415801, 3.22323, 0.540811], [-0.711144, 0.865142, 0.540811], [0.721583, 7.285523, 1.583484], [1.431716, 4.927435, 1.583484], [-1.419988, 1.921523, 2.652281], [-0.706957, 4.279611, 2.652281], [0.713186, 6.00047, 3.683738], [-2.840131, 3.642382, 3.683738], [2.873084, 5.354143, 4.779347], [-0.719785, 2.996055, 4.779347], [-0.716667, 5.572901, 15.574572], [-1.410278, 3.214813, 15.574572], [0.697778, 8.530559, 14.421093], [1.455522, 6.172471, 14.421093], [-1.410593, 3.227793, 13.262418], [3.563893, 5.585881, 13.262418], [0.733114, 7.253265, 12.284213], [-2.860058, 4.895177, 12.284213], [2.850842, 6.611504, 11.176826], [-0.697543, 4.253416, 11.176826], [0.71072, 5.988789, 10.165005], [-2.837665, 3.630701, 10.165005], [2.873236, 5.347028, 9.057618], [-0.719936, 2.98894, 9.057618], [-3.550715, 4.656324, 8.079413], [1.423771, 7.014412, 8.079413], [-1.442344, 4.069734, 6.920738], [-0.6846, 1.711646, 6.920738], [1.423455, 7.027392, 5.76726], [0.729844, 4.669304, 5.76726]]}}, {"cell": "(11-22) twin boundary with one Al", "site": "in place of one Co, 0.0 Å from site 3, with like sites only 2.48 Å apart, 12 neighbours at 2.51–2.58 Å and the next at 3.45", "energy_from_the_grain_eV": -0.152, "dft_version": "0.2.0", "k_mesh": [5, 5, 2], "energy_eV": -405929.08108164294, "stress_GPa": [[0.5852, -0.0777, -0.0112], [-0.0777, -0.1189, 0.0573], [-0.0112, 0.0573, -0.6303]], "total_site_moment_bohr_magnetons": 149.6, "start_made_by": "relaxation in the learned potential PET-OMat", "start_angstrom": {"symbols": ["Co", "Co", "Co", "Co", "Co", "Co", "Co", "Co", "Co", "Co", "Co", "Co", "Co", "Co", "Co", "Co", "Co", "Co", "Co", "Co", "Co", "Co", "Co", "Co", "Co", "Co", "Co", "Co", "Co", "Co", "Co", "Co", "Co", "Co", "Co", "Co", "Co", "Co", "Co", "Co", "Co", "Co", "Co", "Co", "Co", "Co", "Co", "Co", "Co", "Co", "Co", "Co", "Co", "Co", "Co", "Co", "Co", "Co", "Co", "Co", "Co", "Co", "Co", "Al", "Co", "Co", "Co", "Co", "Co", "Co", "Co", "Co", "Co", "Co", "Co", "Co", "Co", "Co", "Co", "Co"], "cell": [[4.280244, 4.716176, 0.0], [-4.280244, 4.716176, 0.0], [0.0, 0.786029, 21.322806]], "positions": [[0.741714, 2.533267, 16.576506], [1.429417, 4.874722, 16.59539], [-1.42358, 6.599836, 17.670383], [-0.696023, 8.955494, 17.673853], [-3.55756, 5.964578, 18.700686], [1.436629, 3.607894, 18.699147], [2.864358, 5.317445, 19.7688], [-0.706248, 7.673451, 19.768881], [0.726735, 4.66038, 20.810065], [-2.848389, 7.018124, 20.811863], [2.866719, 3.223301, 0.548752], [-0.708105, 5.581412, 0.548943], [0.723664, 2.569489, 1.5909], [-2.84574, 4.927676, 1.589864], [-1.417823, 6.637484, 2.65853], [3.576041, 4.279772, 2.657828], [0.715383, 1.283426, 3.689143], [1.443329, 3.642144, 3.688374], [-1.404541, 5.354221, 4.78382], [-0.716961, 7.713016, 4.782858], [3.605185, 5.565983, 15.594568], [-1.401453, 7.935217, 15.581288], [0.678705, 3.760498, 14.42589], [-2.816206, 6.175083, 14.425127], [-1.402516, 7.956401, 13.266086], [-0.736702, 5.580574, 13.258928], [0.741177, 2.547207, 12.279975], [1.430104, 4.887742, 12.260114], [-1.426618, 6.619617, 11.174782], [-0.69258, 8.97456, 11.171039], [0.713065, 1.282551, 10.164397], [1.445825, 3.641372, 10.164841], [-1.404149, 5.356245, 9.057144], [-0.717896, 7.71369, 9.057474], [0.732117, 4.66375, 8.080516], [1.425819, 2.306227, 8.078525], [2.839992, 4.073271, 6.923084], [-0.681389, 6.431188, 6.922088], [1.426604, 2.309673, 5.769529], [-3.547957, 4.667083, 5.770662], [0.725272, 7.263179, 16.592671], [-2.851469, 4.891892, 16.574305], [2.856458, 6.595617, 17.663363], [-0.694152, 4.238322, 17.672068], [0.721856, 5.96519, 18.70292], [1.437943, 8.321255, 18.702108], [-1.41587, 5.316146, 19.768708], [-0.705963, 2.956617, 19.766127], [0.72636, 9.377391, 20.810054], [1.431584, 7.0196, 20.810971], [-1.413374, 3.222949, 0.548483], [-0.708294, 0.865847, 0.548738], [0.723763, 7.28552, 1.590832], [1.434771, 4.927409, 1.590275], [-1.417823, 1.921202, 2.658596], [-0.704324, 4.279738, 2.657904], [0.715168, 5.999527, 3.688683], [-2.837033, 3.642425, 3.688122], [2.876051, 5.35405, 4.78365], [-0.716783, 2.997189, 4.78289], [-0.73911, 5.558273, 15.586396], [-1.402765, 3.222651, 15.593368], [0.71567, 8.560723, 14.42567], [1.466658, 6.132364, 14.425825], [-1.404357, 3.246265, 13.25338], [3.605576, 5.587816, 13.252573], [0.725543, 7.27649, 12.263983], [-2.851894, 4.905762, 12.281561], [2.853314, 6.615235, 11.183037], [-0.69152, 4.257712, 11.172666], [0.712922, 5.999064, 10.16134], [-2.832717, 3.63881, 10.161657], [2.875559, 5.357571, 9.057876], [-0.718127, 2.996261, 9.060073], [-3.54832, 4.665894, 8.080744], [1.424764, 7.023311, 8.077938], [-1.440268, 4.073012, 6.923522], [-0.681595, 1.715274, 6.922591], [1.427074, 7.025794, 5.768267], [0.732347, 4.667881, 5.770431]]}, "relaxed_by_dft_angstrom": {"symbols": ["Co", "Co", "Co", "Co", "Co", "Co", "Co", "Co", "Co", "Co", "Co", "Co", "Co", "Co", "Co", "Co", "Co", "Co", "Co", "Co", "Co", "Co", "Co", "Co", "Co", "Co", "Co", "Co", "Co", "Co", "Co", "Co", "Co", "Co", "Co", "Co", "Co", "Co", "Co", "Co", "Co", "Co", "Co", "Co", "Co", "Co", "Co", "Co", "Co", "Co", "Co", "Co", "Co", "Co", "Co", "Co", "Co", "Co", "Co", "Co", "Co", "Co", "Co", "Al", "Co", "Co", "Co", "Co", "Co", "Co", "Co", "Co", "Co", "Co", "Co", "Co", "Co", "Co", "Co", "Co"], "cell": [[4.280244, 4.716176, 0.0], [-4.280244, 4.716176, 0.0], [0.0, 0.786029, 21.322806]], "positions": [[0.734474, 2.524503, 16.591855], [1.43719, 4.862003, 16.596754], [-1.422919, 6.590433, 17.675866], [-0.69735, 8.937589, 17.681617], [-3.560755, 5.960116, 18.70591], [1.439684, 3.591841, 18.704774], [2.863216, 5.313515, 19.778611], [-0.706667, 7.660335, 19.772268], [0.725497, 4.659368, 20.815262], [-2.848917, 7.011254, 20.815065], [2.863671, 3.225049, 0.552279], [-0.707519, 5.581171, 0.553085], [0.720661, 2.57415, 1.592053], [-2.845247, 4.929584, 1.590578], [-1.423041, 6.641559, 2.658146], [3.578043, 4.280927, 2.656278], [0.710395, 1.297955, 3.688915], [1.443976, 3.655582, 3.689113], [-1.407846, 5.369208, 4.783701], [-0.718844, 7.726473, 4.78324], [3.607305, 5.538164, 15.590691], [-1.391734, 7.912802, 15.585253], [0.704927, 3.735081, 14.429923], [-2.793054, 6.164595, 14.428097], [-1.394487, 7.966372, 13.266784], [-0.718025, 5.56728, 13.251039], [0.737165, 2.555755, 12.267915], [1.437144, 4.892731, 12.259212], [-1.426933, 6.62129, 11.168482], [-0.694273, 8.967165, 11.163112], [0.709212, 1.287536, 10.162689], [1.448708, 3.638693, 10.158089], [-1.403188, 5.358264, 9.050002], [-0.723656, 7.711059, 9.04902], [0.732575, 4.655114, 8.075456], [1.4226, 2.29023, 8.076036], [2.836337, 4.087436, 6.917511], [-0.68222, 6.446293, 6.917205], [1.423931, 2.326436, 5.763188], [-3.550635, 4.683299, 5.766472], [0.717187, 7.268883, 16.616973], [-2.857452, 4.890232, 16.58942], [2.85236, 6.590208, 17.678047], [-0.697922, 4.219046, 17.679844], [0.719604, 5.950987, 18.711529], [1.436842, 8.304362, 18.704952], [-1.417468, 5.312664, 19.775048], [-0.704085, 2.947483, 19.772746], [0.723735, 9.376726, 20.815566], [1.43134, 7.011575, 20.812582], [-1.416291, 3.22626, 0.552208], [-0.708173, 0.865059, 0.552561], [0.721068, 7.291015, 1.59136], [1.435057, 4.929566, 1.589525], [-1.423517, 1.925841, 2.658093], [-0.702275, 4.280818, 2.656631], [0.710665, 6.014143, 3.688663], [-2.83699, 3.655776, 3.689306], [2.873768, 5.368336, 4.783052], [-0.719947, 3.011148, 4.784043], [-0.722172, 5.513362, 15.590059], [-1.408309, 3.202677, 15.595358], [0.759141, 8.577867, 14.428558], [1.448755, 6.161673, 14.427], [-1.40664, 3.255035, 13.258817], [3.612412, 5.587309, 13.25565], [0.717487, 7.301304, 12.243629], [-2.856239, 4.920029, 12.267807], [2.848264, 6.620608, 11.16959], [-0.693741, 4.248387, 11.164308], [0.709491, 5.995537, 10.155757], [-2.833336, 3.635894, 10.156584], [2.875314, 5.361848, 9.047248], [-0.717969, 2.997008, 9.048435], [-3.552132, 4.659034, 8.079159], [1.421879, 7.012761, 8.078793], [-1.444719, 4.089174, 6.91945], [-0.684383, 1.729983, 6.917829], [1.424515, 7.040263, 5.764328], [0.72851, 4.684199, 5.762956]]}}, {"cell": "(11-22) twin boundary with one Al", "site": "in place of one Co, 0.0 Å from site 5, with like sites only 2.46 Å apart, 12 neighbours at 2.49–2.54 Å and the next at 3.44", "energy_from_the_grain_eV": -0.07, "dft_version": "0.2.0", "k_mesh": [5, 5, 2], "energy_eV": -405929.0002653518, "stress_GPa": [[0.4625, 0.0023, 0.0088], [0.0023, -0.146, 0.1065], [0.0088, 0.1065, -0.5652]], "total_site_moment_bohr_magnetons": 149.79, "start_made_by": "relaxation in the learned potential PET-OMat", "start_angstrom": {"symbols": ["Co", "Co", "Co", "Co", "Co", "Co", "Co", "Co", "Co", "Co", "Co", "Co", "Co", "Co", "Co", "Co", "Co", "Co", "Co", "Co", "Co", "Co", "Co", "Co", "Co", "Co", "Co", "Co", "Co", "Co", "Co", "Co", "Co", "Co", "Co", "Co", "Co", "Co", "Co", "Co", "Co", "Co", "Co", "Co", "Co", "Co", "Co", "Co", "Co", "Co", "Co", "Co", "Co", "Co", "Co", "Al", "Co", "Co", "Co", "Co", "Co", "Co", "Co", "Co", "Co", "Co", "Co", "Co", "Co", "Co", "Co", "Co", "Co", "Co", "Co", "Co", "Co", "Co", "Co", "Co"], "cell": [[4.280244, 4.716176, 0.0], [-4.280244, 4.716176, 0.0], [0.0, 0.786029, 21.322806]], "positions": [[0.734055, 2.525813, 16.564118], [1.422133, 4.884085, 16.562623], [-1.425237, 6.594324, 17.658692], [-0.698053, 8.953666, 17.655152], [-3.557952, 5.954015, 18.687251], [1.434479, 3.599914, 18.68888], [2.863867, 5.305299, 19.756808], [-0.705808, 7.664729, 19.756248], [0.727706, 4.656848, 20.804986], [-2.844977, 7.014992, 20.79072], [2.874583, 3.218068, 0.538932], [-0.704277, 5.594606, 0.514547], [0.742854, 2.539075, 1.566275], [-2.864299, 4.927273, 1.569927], [-1.411099, 6.669978, 2.662929], [3.584649, 4.279733, 2.655484], [0.724586, 1.289877, 3.689387], [1.475924, 3.637551, 3.704734], [-1.411421, 5.381137, 4.823055], [-0.711907, 7.720245, 4.7894], [3.564042, 5.567463, 15.576482], [-1.409295, 7.924194, 15.577421], [0.698401, 3.816355, 14.424681], [-2.824158, 6.174443, 14.42469], [-1.41064, 7.953387, 13.26731], [-0.714092, 5.596448, 13.266872], [0.734104, 2.546725, 12.290268], [1.422863, 4.904708, 12.290578], [-1.428739, 6.622049, 11.183764], [-0.695027, 8.979727, 11.185047], [0.712304, 1.28266, 10.174261], [1.444351, 3.642539, 10.17299], [-1.403851, 5.356907, 9.068234], [-0.717141, 7.717412, 9.068596], [0.733161, 4.669217, 8.083733], [1.427458, 2.309224, 8.094662], [2.837309, 4.080462, 6.931909], [-0.679724, 6.439025, 6.934565], [1.424558, 2.317035, 5.786663], [-3.545805, 4.675583, 5.781042], [0.733975, 7.241754, 16.563919], [-2.857665, 4.884357, 16.561977], [2.854622, 6.592747, 17.657955], [-0.698806, 4.236134, 17.6555], [0.721849, 5.953661, 18.688664], [1.434952, 8.31455, 18.686087], [-1.415976, 5.305868, 19.753202], [-0.703484, 2.948746, 19.751272], [0.72837, 9.369444, 20.796396], [1.432268, 7.013996, 20.791681], [-1.416348, 3.193232, 0.511252], [-0.702932, 0.857129, 0.538771], [0.733328, 7.279262, 1.586135], [1.463178, 4.929357, 1.570427], [-1.416124, 1.885135, 2.65224], [-0.699608, 4.276506, 2.659616], [0.732809, 6.027625, 3.710803], [-2.860852, 3.639009, 3.707196], [2.883086, 5.357348, 4.791811], [-0.716975, 2.980052, 4.819169], [-0.715883, 5.567907, 15.576111], [-1.409034, 3.207756, 15.57687], [0.698556, 8.532553, 14.424719], [1.456073, 6.174366, 14.424603], [-1.410854, 3.237184, 13.2669], [3.566399, 5.59676, 13.266893], [0.733684, 7.262403, 12.290294], [-2.857685, 4.904583, 12.291061], [2.851738, 6.621676, 11.183932], [-0.694719, 4.263859, 11.185351], [0.712129, 5.998748, 10.173457], [-2.834898, 3.641811, 10.175072], [2.874879, 5.355882, 9.069006], [-0.715823, 3.00054, 9.068809], [-3.548658, 4.667475, 8.090327], [1.42758, 7.027147, 8.095417], [-1.439565, 4.078431, 6.938029], [-0.679638, 1.721496, 6.932998], [1.428836, 7.029476, 5.788815], [0.730377, 4.669528, 5.768368]]}, "relaxed_by_dft_angstrom": {"symbols": ["Co", "Co", "Co", "Co", "Co", "Co", "Co", "Co", "Co", "Co", "Co", "Co", "Co", "Co", "Co", "Co", "Co", "Co", "Co", "Co", "Co", "Co", "Co", "Co", "Co", "Co", "Co", "Co", "Co", "Co", "Co", "Co", "Co", "Co", "Co", "Co", "Co", "Co", "Co", "Co", "Co", "Co", "Co", "Co", "Co", "Co", "Co", "Co", "Co", "Co", "Co", "Co", "Co", "Co", "Co", "Al", "Co", "Co", "Co", "Co", "Co", "Co", "Co", "Co", "Co", "Co", "Co", "Co", "Co", "Co", "Co", "Co", "Co", "Co", "Co", "Co", "Co", "Co", "Co", "Co"], "cell": [[4.280244, 4.716176, 0.0], [-4.280244, 4.716176, 0.0], [0.0, 0.786029, 21.322806]], "positions": [[0.736265, 2.504695, 16.559606], [1.422876, 4.867007, 16.561657], [-1.424608, 6.570421, 17.654147], [-0.695047, 8.933378, 17.652182], [-3.560227, 5.937603, 18.681217], [1.439927, 3.59003, 18.690858], [2.863188, 5.290481, 19.750045], [-0.699337, 7.666379, 19.761827], [0.73168, 4.648176, 20.795571], [-2.848835, 7.020177, 20.790095], [2.873679, 3.210537, 0.53501], [-0.70259, 5.590315, 0.513058], [0.735816, 2.537694, 1.557416], [-2.859175, 4.952615, 1.577693], [-1.411953, 6.686014, 2.67329], [3.594122, 4.290128, 2.656155], [0.720607, 1.316156, 3.698824], [1.482042, 3.651462, 3.699552], [-1.413945, 5.406548, 4.819358], [-0.716016, 7.76788, 4.811756], [3.566115, 5.543211, 15.581354], [-1.408803, 7.898104, 15.576827], [0.696508, 3.795119, 14.425337], [-2.821399, 6.154456, 14.425897], [-1.410396, 7.967876, 13.263836], [-0.714475, 5.609555, 13.264361], [0.735672, 2.544009, 12.292733], [1.419877, 4.9016, 12.293916], [-1.433137, 6.614262, 11.185982], [-0.6924, 8.972035, 11.185032], [0.70798, 1.287694, 10.173219], [1.447118, 3.648072, 10.171318], [-1.404293, 5.357831, 9.063843], [-0.7184, 7.715582, 9.064057], [0.727597, 4.653226, 8.088063], [1.427764, 2.296829, 8.096691], [2.831677, 4.112093, 6.935764], [-0.682306, 6.459343, 6.925879], [1.431778, 2.340712, 5.780391], [-3.549973, 4.709959, 5.785176], [0.734711, 7.221387, 16.559843], [-2.856006, 4.865613, 16.55825], [2.854605, 6.570793, 17.654173], [-0.696196, 4.218079, 17.655164], [0.720998, 5.940245, 18.683927], [1.437636, 8.308341, 18.685908], [-1.415714, 5.297243, 19.750487], [-0.702147, 2.953189, 19.762445], [0.72976, 9.360876, 20.788366], [1.440814, 7.017559, 20.794734], [-1.416007, 3.182255, 0.510292], [-0.701679, 0.834823, 0.522228], [0.727882, 7.281519, 1.572251], [1.47129, 4.947998, 1.580541], [-1.419018, 1.889539, 2.640194], [-0.68944, 4.284533, 2.662816], [0.724919, 6.056863, 3.718021], [-2.86084, 3.643554, 3.707886], [2.879613, 5.385483, 4.79217], [-0.7185, 3.004973, 4.82507], [-0.71429, 5.543108, 15.580104], [-1.407764, 3.181214, 15.577455], [0.696662, 8.510484, 14.425326], [1.45954, 6.153363, 14.426715], [-1.410444, 3.251514, 13.264087], [3.565608, 5.609509, 13.265817], [0.735919, 7.259489, 12.293789], [-2.861215, 4.90212, 12.294678], [2.847738, 6.612651, 11.186642], [-0.692696, 4.256206, 11.186019], [0.706296, 6.00365, 10.174828], [-2.831549, 3.647514, 10.175056], [2.873527, 5.357282, 9.066281], [-0.719652, 2.998821, 9.067454], [-3.552831, 4.651994, 8.097466], [1.427775, 7.01008, 8.101865], [-1.445594, 4.097974, 6.942214], [-0.674637, 1.742566, 6.932098], [1.420424, 7.060229, 5.791802], [0.728571, 4.698387, 5.771563]]}}, {"cell": "(11-22) twin boundary with one Al", "site": "in place of one Co, 0.0 Å from site 1, with like sites only 2.31 Å apart, 11 neighbours at 2.40–2.59 Å and the next at 3.35", "energy_from_the_grain_eV": -0.037, "dft_version": "0.2.0", "k_mesh": [5, 5, 2], "energy_eV": -405928.9652202354, "stress_GPa": [[0.7196, 0.0757, -0.0306], [0.0757, -0.0705, 0.0224], [-0.0306, 0.0224, -0.7194]], "total_site_moment_bohr_magnetons": 149.65, "start_made_by": "relaxation in the learned potential PET-OMat", "start_angstrom": {"symbols": ["Co", "Co", "Co", "Co", "Co", "Co", "Co", "Co", "Co", "Co", "Co", "Co", "Co", "Co", "Co", "Co", "Co", "Co", "Co", "Co", "Co", "Co", "Co", "Co", "Co", "Co", "Co", "Co", "Co", "Co", "Co", "Co", "Co", "Co", "Co", "Co", "Co", "Co", "Co", "Co", "Co", "Co", "Co", "Co", "Co", "Co", "Co", "Co", "Co", "Co", "Co", "Co", "Co", "Co", "Co", "Co", "Co", "Co", "Co", "Co", "Co", "Co", "Co", "Co", "Co", "Co", "Co", "Co", "Co", "Co", "Co", "Co", "Co", "Co", "Co", "Al", "Co", "Co", "Co", "Co"], "cell": [[4.280244, 4.716176, 0.0], [-4.280244, 4.716176, 0.0], [0.0, 0.786029, 21.322806]], "positions": [[0.734229, 2.535481, 16.571007], [1.422215, 4.894085, 16.570441], [-1.425743, 6.606782, 17.664948], [-0.697607, 8.965674, 17.663523], [-3.558731, 5.970114, 18.694936], [1.436024, 3.612413, 18.693924], [2.86363, 5.322821, 19.76216], [-0.705062, 7.681653, 19.760995], [0.726395, 4.669211, 20.802732], [-2.847647, 7.02892, 20.802495], [2.867669, 3.232279, 0.541094], [-0.706875, 5.590927, 0.540355], [0.724913, 2.580337, 1.584064], [-2.844544, 4.940494, 1.579693], [-1.416885, 6.649106, 2.649411], [3.577448, 4.291193, 2.649119], [0.719644, 1.295601, 3.683701], [1.444867, 3.655342, 3.683828], [-1.402273, 5.364231, 4.772839], [-0.717079, 7.723188, 4.774962], [3.565876, 5.580512, 15.582951], [-1.410376, 7.937618, 15.584617], [0.698306, 3.811407, 14.432626], [-2.825317, 6.171463, 14.434589], [-1.408632, 7.927886, 13.274931], [-0.716885, 5.573367, 13.275887], [0.733949, 2.522711, 12.297287], [1.422976, 4.882553, 12.301538], [-1.423224, 6.597266, 11.190539], [-0.691949, 8.960117, 11.199343], [0.719241, 1.261431, 10.180476], [1.45013, 3.614431, 10.182344], [-1.391229, 5.33233, 9.066598], [-0.738136, 7.707238, 9.0833], [0.727274, 4.600299, 8.088174], [1.442247, 2.28413, 8.092814], [2.850902, 4.071004, 6.92681], [-0.693839, 6.41962, 6.903218], [1.427263, 2.3265, 5.772091], [-3.544476, 4.682537, 5.764423], [0.734016, 7.252091, 16.570979], [-2.858082, 4.894049, 16.570445], [2.854442, 6.606734, 17.664409], [-0.697407, 4.249103, 17.663503], [0.721741, 5.969735, 18.694809], [1.435875, 8.328587, 18.693818], [-1.416745, 5.322934, 19.761952], [-0.705406, 2.965461, 19.760945], [0.726633, 9.386289, 20.8025], [1.432559, 7.028342, 20.801585], [-1.413286, 3.232632, 0.541487], [-0.707119, 0.875933, 0.540807], [0.725335, 7.295815, 1.580556], [1.437195, 4.936874, 1.579472], [-1.414885, 1.930586, 2.6523], [-0.703093, 4.290211, 2.647589], [0.716271, 6.007574, 3.671353], [-2.836529, 3.654792, 3.675095], [2.883583, 5.36362, 4.777661], [-0.708402, 3.013736, 4.772568], [-0.715019, 5.580693, 15.584181], [-1.410927, 3.22134, 15.584106], [0.698856, 8.528762, 14.431048], [1.455206, 6.169512, 14.433123], [-1.407707, 3.209716, 13.274262], [3.563242, 5.574918, 13.273135], [0.734974, 7.24046, 12.300589], [-2.857193, 4.881419, 12.296147], [2.851643, 6.600623, 11.182597], [-0.697308, 4.239783, 11.195969], [0.711087, 5.951225, 10.201186], [-2.834613, 3.639547, 10.197247], [2.889139, 5.304799, 9.083013], [-0.688295, 2.97694, 9.084025], [-3.543027, 4.692861, 8.074657], [1.411428, 7.001195, 8.077637], [-1.440084, 4.084497, 6.906051], [-0.66112, 1.724184, 6.901809], [1.424633, 7.040258, 5.704899], [0.742729, 4.690189, 5.774711]]}, "relaxed_by_dft_angstrom": {"symbols": ["Co", "Co", "Co", "Co", "Co", "Co", "Co", "Co", "Co", "Co", "Co", "Co", "Co", "Co", "Co", "Co", "Co", "Co", "Co", "Co", "Co", "Co", "Co", "Co", "Co", "Co", "Co", "Co", "Co", "Co", "Co", "Co", "Co", "Co", "Co", "Co", "Co", "Co", "Co", "Co", "Co", "Co", "Co", "Co", "Co", "Co", "Co", "Co", "Co", "Co", "Co", "Co", "Co", "Co", "Co", "Co", "Co", "Co", "Co", "Co", "Co", "Co", "Co", "Co", "Co", "Co", "Co", "Co", "Co", "Co", "Co", "Co", "Co", "Co", "Co", "Al", "Co", "Co", "Co", "Co"], "cell": [[4.280244, 4.716176, 0.0], [-4.280244, 4.716176, 0.0], [0.0, 0.786029, 21.322806]], "positions": [[0.734097, 2.527195, 16.571132], [1.420048, 4.885862, 16.570808], [-1.427821, 6.59907, 17.664899], [-0.696818, 8.958309, 17.665435], [-3.561858, 5.968864, 18.695962], [1.437367, 3.610494, 18.69481], [2.860749, 5.320889, 19.763402], [-0.705664, 7.678433, 19.762236], [0.723303, 4.667448, 20.800628], [-2.848493, 7.026802, 20.801031], [2.864511, 3.236421, 0.539033], [-0.708376, 5.593668, 0.539256], [0.721005, 2.587839, 1.580498], [-2.848491, 4.94434, 1.574976], [-1.421772, 6.652607, 2.643864], [3.573015, 4.293178, 2.643609], [0.71557, 1.303643, 3.678267], [1.438699, 3.660414, 3.68207], [-1.408159, 5.376693, 4.770877], [-0.726555, 7.731294, 4.765565], [3.564629, 5.574012, 15.587164], [-1.409901, 7.93423, 15.591302], [0.698634, 3.802635, 14.437287], [-2.82404, 6.16318, 14.435091], [-1.407377, 7.926245, 13.281326], [-0.713285, 5.584316, 13.274465], [0.738088, 2.521903, 12.301576], [1.424578, 4.888306, 12.3011], [-1.419529, 6.60043, 11.194853], [-0.687836, 8.964007, 11.204886], [0.732511, 1.249414, 10.188796], [1.450757, 3.608865, 10.192254], [-1.381966, 5.322811, 9.07959], [-0.733533, 7.707279, 9.07473], [0.735757, 4.595936, 8.077301], [1.45468, 2.284203, 8.096888], [2.857015, 4.090534, 6.916271], [-0.692673, 6.427458, 6.901548], [1.424042, 2.335165, 5.777195], [-3.551144, 4.695084, 5.750343], [0.734201, 7.243714, 16.570906], [-2.859552, 4.885858, 16.570381], [2.852252, 6.598971, 17.665244], [-0.697035, 4.241621, 17.665048], [0.717971, 5.968565, 18.695825], [1.437181, 8.326503, 18.694928], [-1.419296, 5.321136, 19.762797], [-0.70541, 2.962297, 19.761963], [0.723545, 9.38496, 20.800244], [1.43127, 7.02575, 20.800247], [-1.417539, 3.234992, 0.537412], [-0.709268, 0.879333, 0.53901], [0.722015, 7.301007, 1.577808], [1.434595, 4.940555, 1.575719], [-1.420584, 1.937208, 2.648744], [-0.707807, 4.288505, 2.639269], [0.714713, 6.016814, 3.669024], [-2.841883, 3.666893, 3.67367], [2.878372, 5.376878, 4.771516], [-0.71286, 3.021142, 4.757967], [-0.715653, 5.57416, 15.587929], [-1.409565, 3.216469, 15.590461], [0.698737, 8.517705, 14.435636], [1.458681, 6.160796, 14.434987], [-1.40331, 3.214516, 13.279964], [3.568411, 5.577808, 13.271713], [0.744056, 7.24404, 12.307105], [-2.848968, 4.884426, 12.301349], [2.856156, 6.592322, 11.188241], [-0.694736, 4.245428, 11.200003], [0.716117, 5.932779, 10.220219], [-2.833122, 3.636996, 10.183908], [2.891703, 5.277593, 9.103194], [-0.671413, 2.9722, 9.089116], [-3.542212, 4.695525, 8.069279], [1.436003, 6.991843, 8.091352], [-1.445195, 4.097195, 6.903591], [-0.670206, 1.740765, 6.899194], [1.403278, 7.043413, 5.696236], [0.735627, 4.694135, 5.761485]]}}, {"cell": "clean (10-13) twin boundary", "dft_version": "0.2.0", "k_mesh": [5, 4, 2], "energy_eV": -492624.10364061885, "stress_GPa": [[1.2645, -0.041, 0.0491], [-0.041, -0.2056, 0.6245], [0.0491, 0.6245, -1.3736]], "total_site_moment_bohr_magnetons": 182.85, "start_made_by": "relaxation in the learned potential PET-OMat", "start_angstrom": {"symbols": ["Co", "Co", "Co", "Co", "Co", "Co", "Co", "Co", "Co", "Co", "Co", "Co", "Co", "Co", "Co", "Co", "Co", "Co", "Co", "Co", "Co", "Co", "Co", "Co", "Co", "Co", "Co", "Co", "Co", "Co", "Co", "Co", "Co", "Co", "Co", "Co", "Co", "Co", "Co", "Co", "Co", "Co", "Co", "Co", "Co", "Co", "Co", "Co", "Co", "Co", "Co", "Co", "Co", "Co", "Co", "Co", "Co", "Co", "Co", "Co", "Co", "Co", "Co", "Co", "Co", "Co", "Co", "Co", "Co", "Co", "Co", "Co", "Co", "Co", "Co", "Co", "Co", "Co", "Co", "Co", "Co", "Co", "Co", "Co", "Co", "Co", "Co", "Co", "Co", "Co", "Co", "Co", "Co", "Co", "Co", "Co"], "cell": [[7.4136, -0.0, -0.0], [-1.2356, 7.573413, -0.0], [-1.215007, 3.408036, 18.323157]], "positions": [[-0.071308, 6.622977, 14.481164], [2.400143, 10.134631, 14.23582], [1.165683, 8.470798, 15.61734], [-0.070311, 4.372035, 15.399248], [2.402095, 10.296046, 16.721732], [1.16606, 6.199172, 16.549107], [-0.068477, 4.54036, 17.865821], [-0.068237, 8.03134, 17.679883], [2.383431, 2.960263, 0.669732], [2.383671, 6.451243, 0.483794], [1.149134, 4.792431, 1.800508], [-0.086902, 0.695556, 1.627882], [2.385504, 6.619567, 2.950367], [1.149511, 2.520805, 2.732275], [-0.084949, 0.856972, 4.113794], [2.386501, 4.368625, 3.86845], [3.635179, 8.303129, 13.210129], [1.162331, 4.779273, 13.293184], [-0.075213, 2.949952, 12.064503], [-0.074289, 6.498415, 12.054003], [1.15883, 4.775444, 10.830948], [1.159183, 8.288173, 10.879035], [2.392717, 6.615387, 9.615849], [1.15929, 2.550564, 9.904503], [1.155904, 8.441039, 8.445111], [-0.077523, 4.376215, 8.733765], [1.156011, 2.70343, 7.470579], [1.156364, 6.216159, 7.518666], [2.389483, 4.493188, 6.295611], [2.390407, 8.041651, 6.285111], [1.152863, 6.21233, 5.05643], [1.151215, 2.688474, 5.139485], [2.399892, 6.622977, 14.481164], [4.871343, 10.134631, 14.23582], [3.636883, 8.470798, 15.61734], [2.400889, 4.372035, 15.399248], [4.873295, 10.296046, 16.721732], [3.63726, 6.199172, 16.549107], [2.402723, 4.54036, 17.865821], [2.402963, 8.03134, 17.679883], [4.854631, 2.960263, 0.669732], [4.854871, 6.451243, 0.483794], [3.620334, 4.792431, 1.800508], [2.384298, 0.695556, 1.627882], [4.856704, 6.619567, 2.950367], [3.620711, 2.520805, 2.732275], [2.386251, 0.856972, 4.113794], [4.857701, 4.368625, 3.86845], [-1.307221, 8.303129, 13.210129], [3.633531, 4.779273, 13.293184], [2.395987, 2.949952, 12.064503], [2.396911, 6.498415, 12.054003], [3.63003, 4.775444, 10.830948], [3.630383, 8.288173, 10.879035], [4.863917, 6.615387, 9.615849], [3.63049, 2.550564, 9.904503], [3.627104, 8.441039, 8.445111], [2.393677, 4.376215, 8.733765], [3.627211, 2.70343, 7.470579], [3.627564, 6.216159, 7.518666], [4.860683, 4.493188, 6.295611], [4.861607, 8.041651, 6.285111], [3.624063, 6.21233, 5.05643], [3.622415, 2.688474, 5.139485], [4.871092, 6.622977, 14.481164], [-0.071057, 10.134631, 14.23582], [-1.305517, 8.470798, 15.61734], [4.872089, 4.372035, 15.399248], [-0.069105, 10.296046, 16.721732], [-1.30514, 6.199172, 16.549107], [4.873923, 4.54036, 17.865821], [4.874163, 8.03134, 17.679883], [-0.087769, 2.960263, 0.669732], [-0.087529, 6.451243, 0.483794], [6.091534, 4.792431, 1.800508], [4.855498, 0.695556, 1.627882], [-0.085696, 6.619567, 2.950367], [6.091911, 2.520805, 2.732275], [4.857451, 0.856972, 4.113794], [-0.084699, 4.368625, 3.86845], [1.163979, 8.303129, 13.210129], [6.104731, 4.779273, 13.293184], [4.867187, 2.949952, 12.064503], [4.868111, 6.498415, 12.054003], [6.10123, 4.775444, 10.830948], [-1.312017, 8.288173, 10.879035], [-0.078483, 6.615387, 9.615849], [6.10169, 2.550564, 9.904503], [-1.315296, 8.441039, 8.445111], [4.864877, 4.376215, 8.733765], [6.098411, 2.70343, 7.470579], [6.098764, 6.216159, 7.518666], [-0.081717, 4.493188, 6.295611], [-0.080793, 8.041651, 6.285111], [6.095263, 6.21233, 5.05643], [6.093615, 2.688474, 5.139485]]}, "relaxed_by_dft_angstrom": {"symbols": ["Co", "Co", "Co", "Co", "Co", "Co", "Co", "Co", "Co", "Co", "Co", "Co", "Co", "Co", "Co", "Co", "Co", "Co", "Co", "Co", "Co", "Co", "Co", "Co", "Co", "Co", "Co", "Co", "Co", "Co", "Co", "Co", "Co", "Co", "Co", "Co", "Co", "Co", "Co", "Co", "Co", "Co", "Co", "Co", "Co", "Co", "Co", "Co", "Co", "Co", "Co", "Co", "Co", "Co", "Co", "Co", "Co", "Co", "Co", "Co", "Co", "Co", "Co", "Co", "Co", "Co", "Co", "Co", "Co", "Co", "Co", "Co", "Co", "Co", "Co", "Co", "Co", "Co", "Co", "Co", "Co", "Co", "Co", "Co", "Co", "Co", "Co", "Co", "Co", "Co", "Co", "Co", "Co", "Co", "Co", "Co"], "cell": [[7.4136, 0.0, 0.0], [-1.2356, 7.573413, 0.0], [-1.215007, 3.408036, 18.323157]], "positions": [[-0.06932, 6.64885, 14.47396], [2.400984, 10.188951, 14.239893], [1.166637, 8.493924, 15.610114], [-0.069882, 4.396785, 15.414468], [2.402877, 10.306472, 16.720107], [1.166482, 6.215333, 16.553379], [-0.067511, 4.54457, 17.866509], [-0.068581, 8.035026, 17.674411], [2.383775, 2.956576, 0.675203], [2.382705, 6.447033, 0.483105], [1.148712, 4.776269, 1.796236], [-0.087683, 0.68513, 1.629508], [2.385076, 6.594818, 2.935146], [1.148557, 2.497679, 2.739501], [-0.08579, 0.802652, 4.109722], [2.384514, 4.342753, 3.875654], [3.637808, 8.35349, 13.205769], [1.164238, 4.825351, 13.292336], [-0.073833, 2.960245, 12.063854], [-0.073758, 6.544958, 12.053278], [1.159217, 4.806254, 10.841246], [1.15712, 8.32475, 10.874947], [2.392562, 6.612077, 9.636264], [1.158405, 2.586865, 9.895426], [1.156789, 8.404738, 8.454189], [-0.077368, 4.379525, 8.713351], [1.158074, 2.666853, 7.474667], [1.155977, 6.185349, 7.508368], [2.388952, 4.446644, 6.296336], [2.389027, 8.031358, 6.285761], [1.150956, 6.166251, 5.057279], [1.148586, 2.638112, 5.143846], [2.40188, 6.64885, 14.47396], [4.872184, 10.188951, 14.239893], [3.637837, 8.493924, 15.610114], [2.401318, 4.396785, 15.414468], [4.874077, 10.306472, 16.720107], [3.637682, 6.215333, 16.553379], [2.403689, 4.54457, 17.866509], [2.402619, 8.035026, 17.674411], [4.854975, 2.956576, 0.675203], [4.853905, 6.447033, 0.483105], [3.619912, 4.776269, 1.796236], [2.383517, 0.68513, 1.629508], [4.856276, 6.594818, 2.935146], [3.619757, 2.497679, 2.739501], [2.38541, 0.802652, 4.109722], [4.855714, 4.342753, 3.875654], [-1.304592, 8.35349, 13.205769], [3.635438, 4.825351, 13.292336], [2.397367, 2.960245, 12.063854], [2.397442, 6.544958, 12.053278], [3.630417, 4.806254, 10.841246], [3.62832, 8.32475, 10.874947], [4.863762, 6.612077, 9.636264], [3.629605, 2.586865, 9.895426], [3.627989, 8.404738, 8.454189], [2.393832, 4.379525, 8.713351], [3.629274, 2.666853, 7.474667], [3.627177, 6.185349, 7.508368], [4.860152, 4.446644, 6.296336], [4.860227, 8.031358, 6.285761], [3.622156, 6.166251, 5.057279], [3.619786, 2.638112, 5.143846], [4.87308, 6.64885, 14.47396], [-0.070216, 10.188951, 14.239893], [-1.304563, 8.493924, 15.610114], [4.872518, 4.396785, 15.414468], [-0.068323, 10.306472, 16.720107], [-1.304718, 6.215333, 16.553379], [4.874889, 4.54457, 17.866509], [4.873819, 8.035026, 17.674411], [-0.087425, 2.956576, 0.675203], [-0.088495, 6.447033, 0.483105], [6.091112, 4.776269, 1.796236], [4.854717, 0.68513, 1.629508], [-0.086124, 6.594818, 2.935146], [6.090957, 2.497679, 2.739501], [4.85661, 0.802652, 4.109722], [-0.086686, 4.342753, 3.875654], [1.166608, 8.35349, 13.205769], [6.106638, 4.825351, 13.292336], [4.868567, 2.960245, 12.063854], [4.868642, 6.544958, 12.053278], [6.101617, 4.806254, 10.841246], [-1.31408, 8.32475, 10.874947], [-0.078638, 6.612077, 9.636264], [6.100805, 2.586865, 9.895426], [-1.314411, 8.404738, 8.454189], [4.865032, 4.379525, 8.713351], [6.100474, 2.666853, 7.474667], [6.098377, 6.185349, 7.508368], [-0.082248, 4.446644, 6.296336], [-0.082173, 8.031358, 6.285761], [6.093356, 6.166251, 5.057279], [6.090986, 2.638112, 5.143846]]}}, {"cell": "(10-13) twin boundary with one Al", "site": "in place of one Co, 0.0 Å from site 4, with like sites only 2.47 Å apart, 12 neighbours at 2.51–2.58 Å and the next at 3.51", "energy_from_the_grain_eV": -0.228, "dft_version": "0.2.0", "k_mesh": [5, 4, 2], "energy_eV": -488033.7130445253, "stress_GPa": [[0.472, -0.0337, 0.0319], [-0.0337, -0.4777, 0.6872], [0.0319, 0.6872, -2.3599]], "total_site_moment_bohr_magnetons": 180.1, "start_made_by": "relaxation in the learned potential PET-OMat", "start_angstrom": {"symbols": ["Co", "Co", "Co", "Co", "Co", "Co", "Co", "Co", "Co", "Co", "Co", "Co", "Co", "Co", "Co", "Co", "Co", "Co", "Co", "Co", "Co", "Co", "Co", "Co", "Co", "Co", "Co", "Co", "Co", "Al", "Co", "Co", "Co", "Co", "Co", "Co", "Co", "Co", "Co", "Co", "Co", "Co", "Co", "Co", "Co", "Co", "Co", "Co", "Co", "Co", "Co", "Co", "Co", "Co", "Co", "Co", "Co", "Co", "Co", "Co", "Co", "Co", "Co", "Co", "Co", "Co", "Co", "Co", "Co", "Co", "Co", "Co", "Co", "Co", "Co", "Co", "Co", "Co", "Co", "Co", "Co", "Co", "Co", "Co", "Co", "Co", "Co", "Co", "Co", "Co", "Co", "Co", "Co", "Co", "Co", "Co"], "cell": [[7.4136, 0.0, 0.0], [-1.2356, 7.573413, 0.0], [-1.215007, 3.408036, 18.323157]], "positions": [[-0.065142, 6.65342, 14.480647], [2.404531, 10.193308, 14.246814], [1.168926, 8.498783, 15.616161], [-0.067095, 4.401135, 15.419828], [2.404593, 10.311316, 16.72407], [1.169438, 6.219857, 16.557178], [-0.066015, 4.548824, 17.868598], [-0.066506, 8.039383, 17.677557], [2.383692, 2.961728, 0.675994], [2.383407, 6.451739, 0.48583], [1.148455, 4.781802, 1.797313], [-0.086523, 0.689366, 1.629468], [2.384996, 6.59707, 2.937945], [1.146449, 2.502662, 2.740132], [-0.085944, 0.799775, 4.108504], [2.38167, 4.343502, 3.874766], [3.644297, 8.357952, 13.215562], [1.166886, 4.82973, 13.29977], [-0.072233, 2.964431, 12.072241], [-0.072644, 6.547896, 12.063018], [1.160524, 4.811016, 10.850148], [1.152992, 8.328692, 10.887607], [2.391851, 6.614397, 9.643422], [1.155612, 2.590278, 9.902967], [1.151568, 8.423954, 8.493703], [-0.075226, 4.383306, 8.717878], [1.161026, 2.66678, 7.478524], [1.139408, 6.170633, 7.533087], [2.384243, 4.463951, 6.301549], [2.388321, 8.034428, 6.289066], [1.133473, 6.149438, 5.041142], [1.145807, 2.637105, 5.148735], [2.406139, 6.653529, 14.480153], [4.875711, 10.193169, 14.245999], [3.640142, 8.498577, 15.615853], [2.404014, 4.401331, 15.419429], [4.875997, 10.310914, 16.723208], [3.640852, 6.219552, 16.557167], [2.405428, 4.550058, 17.867954], [2.404587, 8.03939, 17.677413], [4.856708, 2.961845, 0.675439], [4.855912, 6.450792, 0.483147], [3.619433, 4.783083, 1.796087], [2.383753, 0.688577, 1.628046], [4.858662, 6.599038, 2.930331], [3.621442, 2.504935, 2.732889], [2.377511, 0.81917, 4.080603], [4.855665, 4.350221, 3.878467], [-1.298084, 8.357902, 13.213411], [3.637895, 4.829852, 13.300001], [2.398224, 2.965544, 12.07227], [2.398317, 6.549307, 12.060657], [3.631195, 4.814119, 10.851038], [3.624634, 8.328001, 10.887464], [4.865617, 6.616643, 9.649969], [3.630149, 2.594312, 9.912369], [3.635358, 8.423838, 8.492627], [2.393859, 4.379669, 8.724], [3.630726, 2.695831, 7.496132], [3.642811, 6.169813, 7.532819], [4.865946, 4.447801, 6.301042], [4.900906, 8.031305, 6.290697], [3.637131, 6.149046, 5.042096], [3.614598, 2.671154, 5.129127], [4.87756, 6.653835, 14.480887], [-0.066738, 10.193511, 14.246408], [-1.302031, 8.498844, 15.615481], [4.875448, 4.401379, 15.419192], [-0.06617, 10.311132, 16.724268], [-1.301467, 6.219755, 16.557245], [4.877183, 4.54895, 17.86818], [4.875946, 8.038946, 17.676935], [-0.086497, 2.961364, 0.675853], [-0.088207, 6.450216, 0.483448], [6.09103, 4.778666, 1.79813], [4.855895, 0.688568, 1.627751], [-0.089205, 6.597489, 2.930782], [6.093175, 2.498199, 2.738545], [4.86254, 0.818905, 4.081584], [-0.087408, 4.346135, 3.880376], [1.172674, 8.357737, 13.216294], [6.109515, 4.829099, 13.299891], [4.870569, 2.965459, 12.072472], [4.871188, 6.548176, 12.063411], [6.102698, 4.808926, 10.848622], [-1.317281, 8.328532, 10.884846], [-0.081821, 6.614766, 9.650245], [6.1021, 2.586349, 9.904637], [-1.312395, 8.401962, 8.464367], [4.867065, 4.386541, 8.719967], [6.103303, 2.665882, 7.481739], [6.098856, 6.181745, 7.518369], [-0.085347, 4.444536, 6.300531], [-0.123642, 8.031666, 6.288957], [6.092861, 6.162555, 5.057207], [6.087277, 2.635178, 5.146527]]}, "relaxed_by_dft_angstrom": {"symbols": ["Co", "Co", "Co", "Co", "Co", "Co", "Co", "Co", "Co", "Co", "Co", "Co", "Co", "Co", "Co", "Co", "Co", "Co", "Co", "Co", "Co", "Co", "Co", "Co", "Co", "Co", "Co", "Co", "Co", "Al", "Co", "Co", "Co", "Co", "Co", "Co", "Co", "Co", "Co", "Co", "Co", "Co", "Co", "Co", "Co", "Co", "Co", "Co", "Co", "Co", "Co", "Co", "Co", "Co", "Co", "Co", "Co", "Co", "Co", "Co", "Co", "Co", "Co", "Co", "Co", "Co", "Co", "Co", "Co", "Co", "Co", "Co", "Co", "Co", "Co", "Co", "Co", "Co", "Co", "Co", "Co", "Co", "Co", "Co", "Co", "Co", "Co", "Co", "Co", "Co", "Co", "Co", "Co", "Co", "Co", "Co"], "cell": [[7.4136, 0.0, 0.0], [-1.2356, 7.573413, 0.0], [-1.215007, 3.408036, 18.323157]], "positions": [[-0.06568, 6.647225, 14.479142], [2.404636, 10.185992, 14.256563], [1.168018, 8.49981, 15.60784], [-0.067853, 4.397225, 15.42665], [2.404785, 10.312032, 16.716312], [1.16887, 6.213914, 16.563952], [-0.065125, 4.550623, 17.860583], [-0.067373, 8.035181, 17.681813], [2.383484, 2.96845, 0.66178], [2.383014, 6.448222, 0.48655], [1.14989, 4.784943, 1.786513], [-0.0877, 0.685529, 1.633648], [2.385697, 6.605224, 2.915914], [1.148919, 2.498648, 2.743359], [-0.085747, 0.815656, 4.077311], [2.386556, 4.338308, 3.88067], [3.64354, 8.346886, 13.224142], [1.166616, 4.816696, 13.292135], [-0.071729, 2.950165, 12.069451], [-0.072722, 6.536572, 12.066258], [1.160584, 4.798935, 10.859078], [1.152901, 8.315839, 10.8863], [2.39245, 6.619635, 9.658204], [1.156469, 2.58232, 9.895552], [1.153299, 8.434656, 8.507037], [-0.076648, 4.386858, 8.719838], [1.15651, 2.684662, 7.479979], [1.13238, 6.178283, 7.525426], [2.380296, 4.483004, 6.298692], [2.388523, 7.996675, 6.291907], [1.128103, 6.157693, 5.047077], [1.141133, 2.656797, 5.141012], [2.405451, 6.647169, 14.479837], [4.876952, 10.187287, 14.252968], [3.640314, 8.500143, 15.607716], [2.403453, 4.396258, 15.427283], [4.876106, 10.311957, 16.716875], [3.639566, 6.213607, 16.56424], [2.405485, 4.553705, 17.858718], [2.404593, 8.032496, 17.68386], [4.856691, 2.967054, 0.662579], [4.855885, 6.447672, 0.486851], [3.620524, 4.786412, 1.784534], [2.382956, 0.681787, 1.639058], [4.861484, 6.597007, 2.920048], [3.621266, 2.506434, 2.731794], [2.380921, 0.830677, 4.07163], [4.854671, 4.345899, 3.882906], [-1.298289, 8.345787, 13.22583], [3.638936, 4.815588, 13.292459], [2.396655, 2.9531, 12.077823], [2.397933, 6.535693, 12.069444], [3.630614, 4.803582, 10.862198], [3.624991, 8.31517, 10.887358], [4.866705, 6.610467, 9.654341], [3.627715, 2.599144, 9.919858], [3.634183, 8.432531, 8.507708], [2.396589, 4.378411, 8.715533], [3.628942, 2.696658, 7.498294], [3.650255, 6.177232, 7.522251], [4.876383, 4.46125, 6.298629], [4.902524, 8.059077, 6.291946], [3.643695, 6.156222, 5.050742], [3.615648, 2.67904, 5.126683], [4.876917, 6.646457, 14.480076], [-0.067772, 10.18718, 14.253219], [-1.302591, 8.498182, 15.609838], [4.875161, 4.396519, 15.42757], [-0.065973, 10.312086, 16.715974], [-1.302044, 6.213253, 16.56628], [4.875958, 4.551606, 17.85945], [4.876608, 8.035331, 17.680578], [-0.086125, 2.964365, 0.668188], [-0.08696, 6.44799, 0.486773], [6.091733, 4.785756, 1.783881], [4.85739, 0.680121, 1.63949], [-0.090852, 6.598688, 2.917744], [6.091559, 2.496808, 2.743401], [4.859219, 0.828684, 4.069938], [-0.087474, 4.349485, 3.876262], [1.173454, 8.347894, 13.222782], [6.110853, 4.816514, 13.292734], [4.873475, 2.951206, 12.078673], [4.87083, 6.537721, 12.068777], [6.101205, 4.80187, 10.859863], [-1.319638, 8.319438, 10.888304], [-0.083744, 6.612907, 9.656579], [6.096991, 2.581034, 9.896902], [-1.311459, 8.41872, 8.492049], [4.863591, 4.384451, 8.713507], [6.110101, 2.677472, 7.482592], [6.098342, 6.208503, 7.508871], [-0.09303, 4.459917, 6.297935], [-0.126449, 8.063079, 6.291683], [6.092704, 6.19089, 5.067626], [6.096873, 2.649673, 5.140053]]}}, {"cell": "(10-13) twin boundary with one Al", "site": "in place of one Co, 0.0 Å from site 2, with like sites only 2.47 Å apart, 12 neighbours at 2.46–2.61 Å and the next at 3.43", "energy_from_the_grain_eV": -0.09, "dft_version": "0.2.0", "k_mesh": [5, 4, 2], "energy_eV": -488033.5810010332, "stress_GPa": [[0.8792, -0.0494, 0.0448], [-0.0494, -0.7734, 0.6331], [0.0448, 0.6331, -2.0047]], "total_site_moment_bohr_magnetons": 179.92, "start_made_by": "relaxation in the learned potential PET-OMat", "start_angstrom": {"symbols": ["Co", "Co", "Co", "Co", "Co", "Co", "Co", "Co", "Co", "Co", "Co", "Co", "Co", "Co", "Co", "Co", "Co", "Co", "Co", "Co", "Co", "Co", "Co", "Co", "Co", "Co", "Co", "Co", "Co", "Co", "Co", "Co", "Co", "Co", "Co", "Co", "Co", "Co", "Co", "Co", "Co", "Co", "Co", "Co", "Co", "Co", "Co", "Co", "Co", "Co", "Co", "Co", "Co", "Co", "Co", "Co", "Al", "Co", "Co", "Co", "Co", "Co", "Co", "Co", "Co", "Co", "Co", "Co", "Co", "Co", "Co", "Co", "Co", "Co", "Co", "Co", "Co", "Co", "Co", "Co", "Co", "Co", "Co", "Co", "Co", "Co", "Co", "Co", "Co", "Co", "Co", "Co", "Co", "Co", "Co", "Co"], "cell": [[7.4136, 0.0, 0.0], [-1.2356, 7.573413, 0.0], [-1.215007, 3.408036, 18.323157]], "positions": [[-0.065345, 6.658872, 14.479334], [2.403231, 10.19576, 14.251116], [1.16903, 8.500623, 15.615094], [-0.067049, 4.404258, 15.421111], [2.404256, 10.31233, 16.72674], [1.168446, 6.220934, 16.558849], [-0.065684, 4.548656, 17.870589], [-0.066798, 8.039418, 17.677972], [2.384295, 2.959742, 0.678532], [2.383331, 6.449809, 0.486442], [1.148597, 4.77781, 1.798711], [-0.086587, 0.686916, 1.630563], [2.385082, 6.595219, 2.935782], [1.149131, 2.50006, 2.740474], [-0.08562, 0.799733, 4.108013], [2.383096, 4.342217, 3.876972], [3.643107, 8.360237, 13.222877], [1.165665, 4.833476, 13.300615], [-0.072675, 2.96636, 12.075612], [-0.071889, 6.556363, 12.05897], [1.162159, 4.816041, 10.848682], [1.154632, 8.3298, 10.874158], [2.380727, 6.598884, 9.659185], [1.15755, 2.597833, 9.903322], [1.119304, 8.408986, 8.452708], [-0.073734, 4.389816, 8.72003], [1.158809, 2.679314, 7.475579], [1.160003, 6.192315, 7.512178], [2.389737, 4.439733, 6.297782], [2.373419, 8.029365, 6.249228], [1.151287, 6.166167, 5.053791], [1.143834, 2.634747, 5.145378], [2.404442, 6.657036, 14.484684], [4.875983, 10.196617, 14.250142], [3.639974, 8.500272, 15.624322], [2.402889, 4.403235, 15.422121], [4.876341, 10.312025, 16.726279], [3.640318, 6.22048, 16.559738], [2.404931, 4.549003, 17.870902], [2.403315, 8.038716, 17.679836], [4.855807, 2.960306, 0.678859], [4.855193, 6.449313, 0.486248], [3.619668, 4.778406, 1.799095], [2.38427, 0.686896, 1.630606], [4.856418, 6.595272, 2.935399], [3.619963, 2.49871, 2.73939], [2.383736, 0.801012, 4.107611], [4.85535, 4.342573, 3.874323], [-1.29941, 8.362841, 13.206987], [3.63699, 4.833968, 13.305736], [2.398116, 2.970724, 12.07396], [2.39873, 6.551319, 12.068179], [3.631121, 4.814702, 10.855142], [3.627065, 8.344541, 10.929591], [4.874299, 6.592096, 9.657387], [3.623045, 2.611265, 9.929965], [3.628749, 8.396592, 8.465359], [2.392766, 4.383502, 8.723071], [3.607754, 2.69141, 7.471655], [3.628666, 6.141899, 7.490893], [4.862396, 4.440068, 6.293244], [4.874527, 8.029291, 6.250258], [3.621563, 6.163414, 5.056531], [3.617997, 2.6359, 5.142878], [4.877801, 6.657386, 14.484974], [-0.067053, 10.195322, 14.248319], [-1.30275, 8.500809, 15.61425], [4.875426, 4.403493, 15.422468], [-0.066866, 10.311422, 16.725576], [-1.301106, 6.220927, 16.558825], [4.876916, 4.548918, 17.870949], [4.876902, 8.038618, 17.679756], [-0.086295, 2.959624, 0.67859], [-0.087323, 6.450021, 0.486726], [6.091704, 4.777823, 1.799094], [4.855854, 0.686714, 1.629658], [-0.086118, 6.59427, 2.936228], [6.091948, 2.4991, 2.740267], [4.856374, 0.80236, 4.103493], [-0.086916, 4.341626, 3.877985], [1.172688, 8.363049, 13.208356], [6.111106, 4.835087, 13.30196], [4.870267, 2.976, 12.086637], [4.869332, 6.55153, 12.069322], [6.100468, 4.819552, 10.849437], [-1.319491, 8.327755, 10.871489], [-0.07818, 6.613144, 9.641702], [6.108588, 2.612475, 9.929529], [-1.275894, 8.407437, 8.452545], [4.866326, 4.370132, 8.715269], [6.127819, 2.690777, 7.472193], [6.094022, 6.190183, 7.514211], [-0.085998, 4.44884, 6.302522], [-0.08251, 8.032888, 6.279988], [6.092441, 6.163308, 5.056926], [6.088948, 2.635185, 5.144258]]}, "relaxed_by_dft_angstrom": {"symbols": ["Co", "Co", "Co", "Co", "Co", "Co", "Co", "Co", "Co", "Co", "Co", "Co", "Co", "Co", "Co", "Co", "Co", "Co", "Co", "Co", "Co", "Co", "Co", "Co", "Co", "Co", "Co", "Co", "Co", "Co", "Co", "Co", "Co", "Co", "Co", "Co", "Co", "Co", "Co", "Co", "Co", "Co", "Co", "Co", "Co", "Co", "Co", "Co", "Co", "Co", "Co", "Co", "Co", "Co", "Co", "Co", "Al", "Co", "Co", "Co", "Co", "Co", "Co", "Co", "Co", "Co", "Co", "Co", "Co", "Co", "Co", "Co", "Co", "Co", "Co", "Co", "Co", "Co", "Co", "Co", "Co", "Co", "Co", "Co", "Co", "Co", "Co", "Co", "Co", "Co", "Co", "Co", "Co", "Co", "Co", "Co"], "cell": [[7.4136, 0.0, 0.0], [-1.2356, 7.573413, 0.0], [-1.215007, 3.408036, 18.323157]], "positions": [[-0.065602, 6.651213, 14.481156], [2.40351, 10.188275, 14.251531], [1.168422, 8.494105, 15.614585], [-0.067221, 4.400019, 15.423273], [2.404169, 10.31057, 16.724847], [1.167377, 6.219199, 16.559849], [-0.065686, 4.547916, 17.869282], [-0.06699, 8.038816, 17.678915], [2.384394, 2.96038, 0.677795], [2.383209, 6.451925, 0.485778], [1.148934, 4.781486, 1.798804], [-0.085373, 0.691314, 1.632053], [2.384499, 6.604025, 2.929513], [1.149538, 2.509721, 2.738586], [-0.086207, 0.809921, 4.103409], [2.382717, 4.354456, 3.87336], [3.643003, 8.344732, 13.238402], [1.165184, 4.821592, 13.299782], [-0.069286, 2.950949, 12.071054], [-0.072873, 6.553105, 12.058068], [1.159241, 4.806915, 10.855319], [1.160277, 8.318756, 10.864815], [2.379606, 6.590345, 9.668356], [1.155371, 2.593362, 9.898565], [1.115083, 8.40992, 8.454484], [-0.0753, 4.392423, 8.71622], [1.160382, 2.693416, 7.470649], [1.161658, 6.201869, 7.5087], [2.388774, 4.451889, 6.295619], [2.373035, 8.045773, 6.254298], [1.152173, 6.179799, 5.055378], [1.144169, 2.647621, 5.136914], [2.401185, 6.647142, 14.488625], [4.875033, 10.191123, 14.249832], [3.639634, 8.492551, 15.629869], [2.40189, 4.396413, 15.426574], [4.877037, 10.309696, 16.724972], [3.639368, 6.216663, 16.562083], [2.404334, 4.548064, 17.870439], [2.402373, 8.038954, 17.680272], [4.855861, 2.961815, 0.678673], [4.85535, 6.451395, 0.485742], [3.620141, 4.78266, 1.798509], [2.383393, 0.691171, 1.63211], [4.857247, 6.60466, 2.928362], [3.620645, 2.505814, 2.739044], [2.385575, 0.811734, 4.102683], [4.857083, 4.359184, 3.870497], [-1.301389, 8.351489, 13.208976], [3.636242, 4.819604, 13.310254], [2.393708, 2.956567, 12.068836], [2.400501, 6.537216, 12.074576], [3.629726, 4.790847, 10.865047], [3.626384, 8.333901, 10.946143], [4.87707, 6.584257, 9.66662], [3.629979, 2.599986, 9.926672], [3.631333, 8.399584, 8.470549], [2.393183, 4.387884, 8.725145], [3.606221, 2.689422, 7.467706], [3.629152, 6.145683, 7.478159], [4.862979, 4.453122, 6.293292], [4.875152, 8.043947, 6.255016], [3.621921, 6.172791, 5.049264], [3.623026, 2.652578, 5.131784], [4.879498, 6.647612, 14.490207], [-0.06727, 10.186249, 14.247189], [-1.303206, 8.493326, 15.614247], [4.874779, 4.398149, 15.426248], [-0.067586, 10.30816, 16.723113], [-1.30122, 6.219082, 16.560463], [4.877055, 4.548714, 17.870238], [4.877369, 8.03917, 17.680084], [-0.086367, 2.960396, 0.67802], [-0.087361, 6.452186, 0.487045], [6.092398, 4.781196, 1.798468], [4.855188, 0.692038, 1.627032], [-0.085218, 6.599353, 2.935073], [6.092017, 2.504672, 2.739941], [4.856142, 0.808548, 4.104584], [-0.086092, 4.352953, 3.872734], [1.173636, 8.35167, 13.209722], [6.112503, 4.826663, 13.301846], [4.871427, 2.967359, 12.107581], [4.86644, 6.53982, 12.076939], [6.102948, 4.805563, 10.851682], [-1.326731, 8.31583, 10.861683], [-0.078266, 6.598569, 9.644895], [6.099166, 2.607094, 9.928358], [-1.267967, 8.408841, 8.454869], [4.864873, 4.380191, 8.717069], [6.129814, 2.691134, 7.467967], [6.091444, 6.202965, 7.510639], [-0.082951, 4.458365, 6.296203], [-0.082671, 8.05405, 6.276795], [6.091454, 6.17681, 5.059429], [6.087977, 2.650515, 5.134237]]}}, {"cell": "(10-13) twin boundary with one Al", "site": "in place of one Co, 0.0 Å from site 1, with like sites only 2.33 Å apart, 11 neighbours at 2.39–2.52 Å and the next at 3.38", "energy_from_the_grain_eV": -0.062, "dft_version": "0.2.0", "k_mesh": [5, 4, 2], "energy_eV": -488033.55559698143, "stress_GPa": [[0.9016, -0.041, 0.0234], [-0.041, -0.7864, 0.6397], [0.0234, 0.6397, -1.8363]], "total_site_moment_bohr_magnetons": 179.87, "start_made_by": "relaxation in the learned potential PET-OMat", "start_angstrom": {"symbols": ["Co", "Co", "Co", "Co", "Co", "Co", "Co", "Co", "Co", "Co", "Co", "Co", "Co", "Co", "Co", "Co", "Co", "Co", "Co", "Co", "Co", "Co", "Co", "Co", "Co", "Co", "Co", "Co", "Co", "Co", "Co", "Co", "Co", "Co", "Co", "Co", "Co", "Co", "Co", "Co", "Co", "Co", "Co", "Co", "Co", "Co", "Co", "Co", "Co", "Co", "Co", "Co", "Co", "Co", "Co", "Co", "Co", "Co", "Co", "Co", "Co", "Co", "Co", "Al", "Co", "Co", "Co", "Co", "Co", "Co", "Co", "Co", "Co", "Co", "Co", "Co", "Co", "Co", "Co", "Co", "Co", "Co", "Co", "Co", "Co", "Co", "Co", "Co", "Co", "Co", "Co", "Co", "Co", "Co", "Co", "Co"], "cell": [[7.4136, 0.0, 0.0], [-1.2356, 7.573413, 0.0], [-1.215007, 3.408036, 18.323157]], "positions": [[-0.065288, 6.654681, 14.478908], [2.404541, 10.193703, 14.245444], [1.168935, 8.499459, 15.614399], [-0.067336, 4.401749, 15.418851], [2.405332, 10.311284, 16.722723], [1.169512, 6.220125, 16.555424], [-0.066127, 4.549381, 17.867667], [-0.066918, 8.039706, 17.67546], [2.38351, 2.960578, 0.674392], [2.384275, 6.451254, 0.482977], [1.148, 4.782292, 1.794419], [-0.08693, 0.694353, 1.629738], [2.384114, 6.596317, 2.934659], [1.152871, 2.50341, 2.744589], [-0.085867, 0.798705, 4.103774], [2.374259, 4.364797, 3.861836], [3.64399, 8.358675, 13.211941], [1.16632, 4.830924, 13.299058], [-0.072561, 2.964288, 12.067925], [-0.072727, 6.550365, 12.059376], [1.158135, 4.810452, 10.850498], [1.150799, 8.32918, 10.883609], [2.391863, 6.620314, 9.646338], [1.157922, 2.591061, 9.898408], [1.157375, 8.404853, 8.462014], [-0.077632, 4.376746, 8.716913], [1.167825, 2.66897, 7.472737], [1.152693, 6.184512, 7.515464], [2.372158, 4.461954, 6.321419], [2.390594, 7.99017, 6.318809], [1.150445, 6.166051, 5.060797], [1.096412, 2.642673, 5.144334], [2.406148, 6.654509, 14.479093], [4.875888, 10.194091, 14.244429], [3.64015, 8.499029, 15.614063], [2.403907, 4.401509, 15.418833], [4.875932, 10.310809, 16.722922], [3.641005, 6.219646, 16.555662], [2.405642, 4.548695, 17.867928], [2.40497, 8.039492, 17.675941], [4.857383, 2.960349, 0.674376], [4.855558, 6.452272, 0.484605], [3.620281, 4.778841, 1.797055], [2.385144, 0.688288, 1.627166], [4.855679, 6.597658, 2.937064], [3.621021, 2.505231, 2.712888], [2.364918, 0.782341, 4.097354], [4.864936, 4.365509, 3.862164], [-1.29822, 8.358919, 13.20997], [3.637977, 4.830592, 13.299682], [2.396799, 2.966176, 12.072974], [2.398195, 6.549704, 12.060299], [3.631514, 4.812988, 10.853309], [3.625754, 8.330229, 10.884955], [4.863311, 6.620212, 9.645116], [3.629155, 2.589368, 9.911336], [3.628979, 8.404134, 8.460997], [2.391176, 4.392392, 8.730982], [3.631563, 2.689037, 7.55326], [3.629625, 6.181585, 7.51869], [4.877567, 4.460479, 6.320744], [4.855138, 8.035184, 6.285147], [3.621477, 6.152396, 5.063227], [3.616221, 2.611306, 5.17318], [4.877679, 6.654846, 14.479175], [-0.067083, 10.194159, 14.244725], [-1.302075, 8.499383, 15.613042], [4.875772, 4.402057, 15.418229], [-0.066622, 10.311098, 16.723372], [-1.301545, 6.220573, 16.557389], [4.877432, 4.548853, 17.867514], [4.876085, 8.040168, 17.674902], [-0.086795, 2.961884, 0.68062], [-0.088257, 6.452919, 0.484435], [6.091564, 4.778201, 1.792653], [4.855459, 0.687336, 1.627617], [-0.08418, 6.600545, 2.935614], [6.086847, 2.502041, 2.745687], [4.875583, 0.77571, 4.100449], [-0.088544, 4.360805, 3.871681], [1.173039, 8.358399, 13.212188], [6.109728, 4.830756, 13.298972], [4.871658, 2.966301, 12.072916], [4.870929, 6.549924, 12.060256], [6.104141, 4.810755, 10.850205], [-1.316966, 8.329842, 10.878925], [-0.08055, 6.613316, 9.643057], [6.100243, 2.590648, 9.898466], [-1.313504, 8.412261, 8.457884], [4.870758, 4.391556, 8.73102], [6.094018, 2.667548, 7.472486], [6.09857, 6.192148, 7.511782], [-0.084038, 4.456856, 6.301819], [-0.079618, 8.038683, 6.285428], [6.094322, 6.174807, 5.063966], [6.13541, 2.640643, 5.143493]]}, "relaxed_by_dft_angstrom": {"symbols": ["Co", "Co", "Co", "Co", "Co", "Co", "Co", "Co", "Co", "Co", "Co", "Co", "Co", "Co", "Co", "Co", "Co", "Co", "Co", "Co", "Co", "Co", "Co", "Co", "Co", "Co", "Co", "Co", "Co", "Co", "Co", "Co", "Co", "Co", "Co", "Co", "Co", "Co", "Co", "Co", "Co", "Co", "Co", "Co", "Co", "Co", "Co", "Co", "Co", "Co", "Co", "Co", "Co", "Co", "Co", "Co", "Co", "Co", "Co", "Co", "Co", "Co", "Co", "Al", "Co", "Co", "Co", "Co", "Co", "Co", "Co", "Co", "Co", "Co", "Co", "Co", "Co", "Co", "Co", "Co", "Co", "Co", "Co", "Co", "Co", "Co", "Co", "Co", "Co", "Co", "Co", "Co", "Co", "Co", "Co", "Co"], "cell": [[7.4136, 0.0, 0.0], [-1.2356, 7.573413, 0.0], [-1.215007, 3.408036, 18.323157]], "positions": [[-0.066407, 6.647013, 14.480226], [2.404592, 10.188701, 14.244898], [1.167776, 8.493237, 15.614325], [-0.067721, 4.398833, 15.421327], [2.405028, 10.306056, 16.725214], [1.169223, 6.217989, 16.55587], [-0.06598, 4.547238, 17.86906], [-0.068269, 8.042023, 17.672196], [2.382645, 2.956336, 0.678453], [2.381675, 6.452774, 0.477014], [1.147646, 4.778035, 1.801583], [-0.088128, 0.694059, 1.633097], [2.384087, 6.584488, 2.943609], [1.151713, 2.505121, 2.745381], [-0.085648, 0.795301, 4.09776], [2.37862, 4.372164, 3.855252], [3.643458, 8.35038, 13.21533], [1.166926, 4.821617, 13.296688], [-0.072472, 2.954566, 12.070323], [-0.072632, 6.544308, 12.061373], [1.158831, 4.802222, 10.857645], [1.14986, 8.325008, 10.883345], [2.392255, 6.617574, 9.643813], [1.156037, 2.591404, 9.900162], [1.157557, 8.412754, 8.465982], [-0.078194, 4.381489, 8.719595], [1.161695, 2.676705, 7.47496], [1.153202, 6.195496, 7.513124], [2.368928, 4.468617, 6.318407], [2.391, 7.98909, 6.320422], [1.148463, 6.181589, 5.061507], [1.094653, 2.647318, 5.148731], [2.405593, 6.645877, 14.47968], [4.875431, 10.188829, 14.24641], [3.640473, 8.493137, 15.613704], [2.40344, 4.397721, 15.419696], [4.876304, 10.308374, 16.721993], [3.63919, 6.218264, 16.55473], [2.405517, 4.545675, 17.868125], [2.404993, 8.040029, 17.671029], [4.857816, 2.955277, 0.677812], [4.858129, 6.456187, 0.480805], [3.619905, 4.785075, 1.790242], [2.38622, 0.684472, 1.627375], [4.858464, 6.592499, 2.945884], [3.621228, 2.521362, 2.694017], [2.367582, 0.789038, 4.095873], [4.86044, 4.378341, 3.855977], [-1.298494, 8.351032, 13.210719], [3.638386, 4.820246, 13.298729], [2.398995, 2.958892, 12.074809], [2.398353, 6.542925, 12.058887], [3.630686, 4.803925, 10.854713], [3.625642, 8.324652, 10.883708], [4.862977, 6.617592, 9.647761], [3.627822, 2.582141, 9.907879], [3.631774, 8.414166, 8.466211], [2.393968, 4.393675, 8.727417], [3.632566, 2.694375, 7.548741], [3.629836, 6.190359, 7.51659], [4.880754, 4.467428, 6.316295], [4.859127, 8.046802, 6.282252], [3.620511, 6.179274, 5.064188], [3.618104, 2.625052, 5.160923], [4.877218, 6.647096, 14.480001], [-0.066915, 10.188606, 14.245795], [-1.302717, 8.494694, 15.61034], [4.874573, 4.399512, 15.419166], [-0.067245, 10.307904, 16.722214], [-1.302478, 6.218248, 16.558351], [4.87631, 4.548134, 17.868166], [4.8763, 8.042064, 17.671176], [-0.086829, 2.960925, 0.677273], [-0.088936, 6.45262, 0.487479], [6.093035, 4.773995, 1.799245], [4.854967, 0.685502, 1.622188], [-0.085106, 6.604955, 2.932177], [6.087049, 2.50392, 2.745928], [4.872716, 0.78627, 4.094346], [-0.088745, 4.370024, 3.878404], [1.173589, 8.350038, 13.215684], [6.110235, 4.821947, 13.295792], [4.870806, 2.958769, 12.074754], [4.870417, 6.542516, 12.060894], [6.103142, 4.802546, 10.857826], [-1.316861, 8.324979, 10.874814], [-0.078772, 6.610136, 9.645947], [6.099589, 2.59079, 9.899876], [-1.312484, 8.40902, 8.459603], [4.867172, 4.392535, 8.727834], [6.103729, 2.674917, 7.472783], [6.098256, 6.196142, 7.511841], [-0.082418, 4.472871, 6.309487], [-0.082077, 8.049667, 6.283329], [6.095712, 6.192188, 5.070661], [6.139359, 2.645249, 5.147057]]}}, {"cell": "clean Σ7(0001) twist boundary", "dft_version": "0.2.0", "k_mesh": [5, 5, 2], "energy_eV": -431046.17620130535, "stress_GPa": [[-1.3442, -0.006, 0.0108], [-0.006, -1.329, -0.0313], [0.0108, -0.0313, -3.2466]], "total_site_moment_bohr_magnetons": 160.09, "start_made_by": "relaxation in the learned potential PET-OMat", "start_angstrom": {"symbols": ["Co", "Co", "Co", "Co", "Co", "Co", "Co", "Co", "Co", "Co", "Co", "Co", "Co", "Co", "Co", "Co", "Co", "Co", "Co", "Co", "Co", "Co", "Co", "Co", "Co", "Co", "Co", "Co", "Co", "Co", "Co", "Co", "Co", "Co", "Co", "Co", "Co", "Co", "Co", "Co", "Co", "Co", "Co", "Co", "Co", "Co", "Co", "Co", "Co", "Co", "Co", "Co", "Co", "Co", "Co", "Co", "Co", "Co", "Co", "Co", "Co", "Co", "Co", "Co", "Co", "Co", "Co", "Co", "Co", "Co", "Co", "Co", "Co", "Co", "Co", "Co", "Co", "Co", "Co", "Co", "Co", "Co", "Co", "Co"], "cell": [[6.178, 2.140122, 0.0], [1.2356, 6.420366, 0.0], [1.2356, -3.56687, 24.167073]], "positions": [[3.109958, 3.232717, 21.205928], [8.099019, 4.728176, 19.216501], [3.102737, -1.06841, 21.168282], [1.842533, -1.735277, 19.167559], [4.30839, 1.082923, 21.205928], [3.066512, 0.329176, 19.167559], [5.570951, 3.195693, 21.205928], [4.329766, 2.503778, 19.193029], [5.565366, -1.063092, 21.180393], [5.607125, 4.547676, 19.216501], [6.792076, 1.072266, 21.168282], [5.461155, 0.375604, 19.216501], [8.036886, 3.227232, 21.168282], [6.844653, 2.497068, 19.167559], [0.62075, 0.366037, 1.018913], [8.038783, 4.641519, 23.182431], [1.853599, 2.504658, 1.017459], [1.856845, -1.771724, 23.183884], [3.093213, 4.64079, 1.018913], [3.09092, 0.359794, 23.183884], [4.332936, 6.784751, 1.018913], [4.329766, 2.503778, 23.198662], [4.329766, 2.503778, 1.002681], [4.326596, -1.777195, 23.182431], [5.568612, 4.647761, 1.017459], [5.56632, 0.366766, 23.182431], [6.802687, 6.77928, 1.017459], [6.805933, 2.502897, 23.183884], [0.560513, 0.27938, 4.984842], [5.549575, 1.774838, 2.995415], [1.814879, 2.510487, 5.033784], [0.622646, 1.780323, 3.033061], [3.198378, 4.631952, 4.984842], [1.867456, 3.935289, 3.033061], [3.052408, 0.459879, 4.984842], [3.094166, 6.070648, 3.02095], [4.329766, 2.503778, 5.008314], [3.088582, 1.811862, 2.995415], [5.593021, 4.678379, 5.033784], [4.351142, 3.924633, 2.995415], [6.816999, 6.742833, 5.033784], [5.556796, 6.075965, 3.033061], [1.35106, -1.677017, 15.078952], [6.196111, 0.234161, 17.068379], [4.862754, 3.838095, 15.116598], [3.460077, 3.582513, 17.117321], [7.140845, 2.893567, 15.078952], [5.698824, 2.717583, 17.117321], [3.261794, -0.125582, 15.078952], [1.858566, -0.349718, 17.091851], [6.800966, 5.357274, 15.104486], [4.126539, -1.165478, 17.068379], [2.90772, 2.2982, 15.116598], [7.609048, 4.162406, 17.068379], [5.218825, 1.375039, 15.116598], [3.830398, 1.211237, 17.117321], [2.564355, 4.742569, 11.098894], [6.095178, 0.264987, 13.102449], [4.855951, 3.824851, 11.100347], [3.448776, 3.620003, 13.100996], [7.151322, 2.913273, 11.098894], [5.736941, 2.708625, 13.100996], [3.273622, -0.144509, 11.098894], [1.858566, -0.349718, 13.086218], [6.800966, 5.357274, 11.115126], [5.38591, 5.152064, 13.102449], [2.922591, 2.298931, 11.100347], [1.508211, 2.094282, 13.102449], [5.210756, 1.387552, 11.100347], [3.803581, 1.182705, 13.100996], [2.463421, 4.773394, 7.132964], [7.308473, 6.684573, 9.122391], [4.829134, 3.796319, 7.084023], [3.440708, 3.632517, 9.084745], [1.050484, 0.84515, 7.132964], [5.751812, 2.709356, 9.084745], [4.532993, 6.173033, 7.132964], [1.858566, -0.349718, 9.096857], [6.800966, 5.357274, 7.109492], [5.397738, 5.133138, 9.122391], [2.960709, 2.289972, 7.084023], [1.518688, 2.113989, 9.122391], [5.199456, 1.425042, 7.084023], [3.796779, 1.169461, 9.084745]]}, "relaxed_by_dft_angstrom": {"symbols": ["Co", "Co", "Co", "Co", "Co", "Co", "Co", "Co", "Co", "Co", "Co", "Co", "Co", "Co", "Co", "Co", "Co", "Co", "Co", "Co", "Co", "Co", "Co", "Co", "Co", "Co", "Co", "Co", "Co", "Co", "Co", "Co", "Co", "Co", "Co", "Co", "Co", "Co", "Co", "Co", "Co", "Co", "Co", "Co", "Co", "Co", "Co", "Co", "Co", "Co", "Co", "Co", "Co", "Co", "Co", "Co", "Co", "Co", "Co", "Co", "Co", "Co", "Co", "Co", "Co", "Co", "Co", "Co", "Co", "Co", "Co", "Co", "Co", "Co", "Co", "Co", "Co", "Co", "Co", "Co", "Co", "Co", "Co", "Co"], "cell": [[6.178, 2.140122, 0.0], [1.2356, 6.420366, 0.0], [1.2356, -3.56687, 24.167073]], "positions": [[3.113488, 3.237392, 21.178122], [8.104955, 4.732617, 19.207993], [3.109112, -1.064983, 21.14821], [1.845696, -1.74068, 19.164713], [4.302576, 1.083643, 21.178122], [3.06961, 0.334617, 19.164713], [5.573234, 3.190298, 21.178122], [4.329766, 2.503778, 19.206269], [5.565366, -1.063092, 21.175832], [5.608003, 4.540315, 19.207993], [6.791856, 1.065032, 21.14821], [5.454341, 0.378523, 19.207993], [8.030731, 3.231041, 21.14821], [6.838393, 2.497031, 19.164713], [0.619379, 0.366729, 1.002921], [8.040153, 4.640826, 23.198422], [1.853692, 2.502887, 0.995248], [1.855358, -1.77269, 23.206095], [3.093298, 4.639257, 1.002921], [3.0925, 0.358989, 23.206095], [4.334221, 6.785591, 1.002921], [4.329766, 2.503778, 23.218346], [4.329766, 2.503778, 0.982997], [4.325311, -1.778036, 23.198422], [5.567032, 4.648567, 0.995248], [5.566234, 0.368299, 23.198422], [6.804175, 6.780246, 0.995248], [6.805841, 2.504668, 23.206095], [0.554578, 0.274939, 4.99335], [5.546044, 1.770163, 3.023222], [1.821139, 2.510525, 5.03663], [0.628802, 1.776515, 3.053133], [3.205192, 4.629032, 4.99335], [1.867677, 3.942524, 3.053133], [3.051529, 0.467241, 4.99335], [3.094166, 6.070648, 3.025511], [4.329766, 2.503778, 4.995074], [3.086298, 1.817257, 3.023222], [5.589923, 4.672939, 5.03663], [4.356956, 3.923913, 3.023222], [6.813837, 6.748235, 5.03663], [5.55042, 6.072539, 3.053133], [1.356725, -1.678507, 15.106758], [6.203522, 0.234343, 17.076887], [4.869883, 3.839346, 15.13667], [3.459219, 3.588715, 17.120167], [7.136722, 2.889405, 15.106758], [5.704623, 2.715225, 17.120167], [3.260251, -0.119931, 15.106758], [1.858566, -0.349718, 17.078611], [6.800966, 5.357274, 15.109048], [4.122676, -1.15915, 17.076887], [2.903072, 2.303748, 15.13667], [7.6055, 4.155896, 17.076887], [5.216344, 1.368239, 15.13667], [3.825457, 1.207394, 17.120167], [2.563706, 4.741177, 11.114885], [6.095826, 0.266379, 13.086458], [4.854928, 3.8263, 11.122559], [3.44701, 3.619842, 13.078785], [7.15044, 2.914531, 11.114885], [5.737685, 2.710235, 13.078785], [3.275152, -0.144374, 11.114885], [1.858566, -0.349718, 13.066533], [6.800966, 5.357274, 11.13481], [5.384381, 5.15193, 13.086458], [2.921848, 2.29732, 11.122559], [1.509092, 2.093025, 13.086458], [5.212523, 1.387713, 11.122559], [3.804604, 1.181256, 13.078785], [2.45601, 4.773212, 7.124457], [7.302807, 6.686062, 9.094585], [4.834076, 3.800162, 7.081176], [3.443188, 3.639317, 9.064674], [1.054032, 0.851659, 7.124457], [5.756461, 2.703808, 9.064674], [4.536856, 6.166706, 7.124457], [1.858566, -0.349718, 9.092295], [6.800966, 5.357274, 7.122733], [5.399281, 5.127486, 9.094585], [2.95491, 2.292331, 7.081176], [1.52281, 2.118151, 9.094585], [5.200313, 1.418841, 7.081176], [3.78965, 1.168209, 9.064674]]}}, {"cell": "Σ7(0001) twist boundary with one Al", "site": "in place of one Co, 0.0 Å from site 3, 12 neighbours at 2.44–2.55 Å and the next at 3.46", "energy_from_the_grain_eV": 0.023, "dft_version": "0.2.0", "k_mesh": [5, 5, 2], "energy_eV": -426455.54367323173, "stress_GPa": [[-1.7448, -0.0088, 0.0081], [-0.0088, -1.7224, -0.0263], [0.0081, -0.0263, -3.6529]], "total_site_moment_bohr_magnetons": 156.88, "start_made_by": "relaxation in the learned potential PET-OMat", "start_angstrom": {"symbols": ["Co", "Co", "Co", "Co", "Co", "Co", "Co", "Co", "Co", "Co", "Co", "Co", "Co", "Co", "Co", "Co", "Co", "Co", "Co", "Co", "Co", "Co", "Co", "Co", "Co", "Co", "Co", "Co", "Co", "Co", "Co", "Co", "Co", "Co", "Co", "Co", "Al", "Co", "Co", "Co", "Co", "Co", "Co", "Co", "Co", "Co", "Co", "Co", "Co", "Co", "Co", "Co", "Co", "Co", "Co", "Co", "Co", "Co", "Co", "Co", "Co", "Co", "Co", "Co", "Co", "Co", "Co", "Co", "Co", "Co", "Co", "Co", "Co", "Co", "Co", "Co", "Co", "Co", "Co", "Co", "Co", "Co", "Co", "Co"], "cell": [[6.178, 2.140122, 0.0], [1.2356, 6.420366, 0.0], [1.2356, -3.56687, 24.167073]], "positions": [[3.11572, 3.2382, 21.17801], [8.107727, 4.733695, 19.210029], [3.111485, -1.064487, 21.14792], [1.8479, -1.739694, 19.167355], [4.304878, 1.084358, 21.17801], [3.071772, 0.335219, 19.167355], [5.575581, 3.191121, 21.17801], [4.33206, 2.50456, 19.209017], [5.56766, -1.06231, 21.175499], [5.610313, 4.540534, 19.210029], [6.793863, 1.065888, 21.14792], [5.456139, 0.379572, 19.210029], [8.033232, 3.232034, 21.14792], [6.840908, 2.497788, 19.167355], [0.621067, 0.370864, 0.995881], [8.042436, 4.640709, 23.19529], [1.851474, 2.501165, 0.991159], [1.856509, -1.771584, 23.201965], [3.09299, 4.637838, 0.995881], [3.095083, 0.358619, 23.201965], [4.339722, 6.78522, 0.995881], [4.33206, 2.50456, 23.214954], [4.33206, 2.50456, 0.976602], [4.326832, -1.776797, 23.19529], [5.569412, 4.654508, 0.991159], [5.56931, 0.369521, 23.19529], [6.810893, 6.778374, 0.991159], [6.808987, 2.506277, 23.201965], [0.599701, 0.27521, 4.977195], [5.560355, 1.765864, 2.990937], [1.792839, 2.495326, 5.059111], [0.621409, 1.779964, 3.0602], [3.186515, 4.667161, 4.977195], [1.872504, 3.933583, 3.0602], [3.031965, 0.431187, 4.977195], [3.09646, 6.07143, 2.999964], [4.33206, 2.50456, 5.022199], [3.078183, 1.810172, 2.990937], [5.593674, 4.708205, 5.059111], [4.357641, 3.937643, 2.990937], [6.845267, 6.730512, 5.059111], [5.559867, 6.080376, 3.0602], [1.359297, -1.677772, 15.114973], [6.206491, 0.234909, 17.082498], [4.872323, 3.840269, 15.144775], [3.461657, 3.589244, 17.125758], [7.138836, 2.88997, 15.114973], [5.706625, 2.716008, 17.125758], [3.262446, -0.118885, 15.114973], [1.86086, -0.348936, 17.08411], [6.80326, 5.358056, 15.117582], [4.124819, -1.157676, 17.082498], [2.905171, 2.304586, 15.144775], [7.60727, 4.156201, 17.082498], [5.218687, 1.368824, 15.144775], [3.827897, 1.208427, 17.125758], [2.565286, 4.74439, 11.129375], [6.098606, 0.266399, 13.097414], [4.858585, 3.828113, 11.138559], [3.449553, 3.620928, 13.089697], [7.155196, 2.914715, 11.129375], [5.740118, 2.710648, 13.089697], [3.275697, -0.145426, 11.129375], [1.86086, -0.348936, 13.078503], [6.80326, 5.358056, 11.147123], [5.387091, 5.153515, 13.097414], [2.922567, 2.298767, 11.138559], [1.510482, 2.093766, 13.097414], [5.215027, 1.386799, 11.138559], [3.806509, 1.182102, 13.089697], [2.474103, 4.765361, 7.129174], [7.309081, 6.687421, 9.10394], [4.844503, 3.819098, 7.135051], [3.444485, 3.640919, 9.090881], [1.040949, 0.843074, 7.129174], [5.759963, 2.705042, 9.090881], [4.538726, 6.185488, 7.129174], [1.86086, -0.348936, 9.09892], [6.80326, 5.358056, 7.142369], [5.399084, 5.131426, 9.10394], [2.937414, 2.29108, 7.135051], [1.523613, 2.115197, 9.10394], [5.214262, 1.403502, 7.135051], [3.791732, 1.167718, 9.090881]]}, "relaxed_by_dft_angstrom": {"symbols": ["Co", "Co", "Co", "Co", "Co", "Co", "Co", "Co", "Co", "Co", "Co", "Co", "Co", "Co", "Co", "Co", "Co", "Co", "Co", "Co", "Co", "Co", "Co", "Co", "Co", "Co", "Co", "Co", "Co", "Co", "Co", "Co", "Co", "Co", "Co", "Co", "Al", "Co", "Co", "Co", "Co", "Co", "Co", "Co", "Co", "Co", "Co", "Co", "Co", "Co", "Co", "Co", "Co", "Co", "Co", "Co", "Co", "Co", "Co", "Co", "Co", "Co", "Co", "Co", "Co", "Co", "Co", "Co", "Co", "Co", "Co", "Co", "Co", "Co", "Co", "Co", "Co", "Co", "Co", "Co", "Co", "Co", "Co", "Co"], "cell": [[6.178, 2.140122, 0.0], [1.2356, 6.420366, 0.0], [1.2356, -3.56687, 24.167073]], "positions": [[3.115422, 3.236696, 21.190729], [8.108346, 4.738273, 19.209409], [3.110852, -1.063541, 21.155723], [1.846936, -1.738126, 19.167705], [4.30633, 1.084852, 21.190729], [3.070895, 0.333599, 19.167705], [5.574428, 3.192131, 21.190729], [4.33206, 2.50456, 19.208758], [5.56766, -1.06231, 21.190848], [5.61397, 4.537709, 19.209409], [6.794998, 1.065963, 21.155723], [5.451864, 0.377818, 19.209409], [8.03273, 3.231013, 21.155723], [6.842749, 2.497839, 19.167705], [0.621622, 0.373302, 1.013172], [8.043677, 4.63825, 23.18577], [1.849297, 2.499906, 1.004068], [1.85666, -1.77119, 23.188493], [3.090602, 4.637099, 1.013172], [3.094668, 0.358553, 23.188493], [4.341555, 6.783522, 1.013172], [4.33206, 2.50456, 23.212794], [4.33206, 2.50456, 0.981163], [4.324081, -1.77664, 23.18577], [5.569411, 4.657022, 1.004068], [5.570822, 0.371826, 23.18577], [6.813071, 6.777117, 1.004068], [6.809252, 2.50595, 23.188493], [0.588143, 0.259671, 4.989028], [5.561693, 1.763337, 2.962164], [1.778613, 2.488122, 5.065306], [0.618308, 1.778284, 3.050618], [3.205749, 4.664921, 4.989028], [1.875509, 3.931739, 3.050618], [3.024287, 0.448965, 4.989028], [3.09646, 6.07143, 2.989096], [4.33206, 2.50456, 5.022327], [3.075326, 1.810278, 2.962164], [5.594548, 4.724129, 5.065306], [4.359161, 3.940064, 2.962164], [6.858619, 6.721795, 5.065306], [5.559962, 6.083901, 3.050618], [1.358692, -1.677823, 15.114526], [6.207335, 0.233898, 17.084548], [4.871169, 3.840075, 15.145041], [3.462168, 3.58933, 17.129397], [7.139094, 2.890519, 15.114526], [5.706444, 2.715523, 17.129397], [3.262794, -0.119383, 15.114526], [1.86086, -0.348936, 17.08842], [6.80326, 5.358056, 15.119012], [4.125273, -1.15644, 17.084548], [2.905916, 2.303684, 15.145041], [7.605972, 4.155977, 17.084548], [5.219095, 1.36992, 15.145041], [3.827567, 1.208826, 17.129397], [2.565801, 4.743969, 11.128448], [6.099024, 0.266208, 13.099819], [4.858807, 3.826371, 11.135819], [3.449637, 3.6211, 13.09185], [7.154574, 2.91448, 11.128448], [5.740223, 2.71049, 13.09185], [3.275804, -0.14477, 11.128448], [1.86086, -0.348936, 13.081556], [6.80326, 5.358056, 11.145961], [5.387047, 5.153971, 13.099819], [2.923964, 2.29983, 11.135819], [1.510109, 2.093499, 13.099819], [5.213409, 1.387478, 11.135819], [3.806319, 1.182089, 13.09185], [2.478293, 4.763891, 7.132216], [7.310002, 6.687961, 9.105924], [4.84388, 3.823943, 7.116164], [3.444712, 3.636231, 9.08599], [1.037581, 0.840181, 7.132216], [5.75579, 2.70719, 9.08599], [4.537905, 6.189851, 7.132216], [1.86086, -0.348936, 9.092098], [6.80326, 5.358056, 7.150467], [5.398157, 5.131955, 9.105924], [2.93353, 2.288118, 7.116164], [1.52362, 2.114129, 9.105924], [5.218769, 1.401619, 7.116164], [3.795678, 1.170258, 9.08599]]}}, {"cell": "Σ7(0001) twist boundary with one Al", "site": "in place of one Co, 0.0 Å from site 1, with like sites only 2.26 Å apart, 10 neighbours at 2.33–2.58 Å and the next at 2.83", "energy_from_the_grain_eV": 0.043, "dft_version": "0.2.0", "k_mesh": [5, 5, 2], "energy_eV": -426455.52424798795, "stress_GPa": [[-1.7021, -0.0116, 0.1191], [-0.0116, -1.6486, 0.0415], [0.1191, 0.0415, -3.6184]], "total_site_moment_bohr_magnetons": 156.89, "start_made_by": "relaxation in the learned potential PET-OMat", "start_angstrom": {"symbols": ["Co", "Co", "Co", "Co", "Co", "Co", "Co", "Co", "Co", "Co", "Co", "Co", "Co", "Co", "Co", "Co", "Co", "Co", "Co", "Co", "Co", "Co", "Co", "Co", "Co", "Co", "Co", "Co", "Al", "Co", "Co", "Co", "Co", "Co", "Co", "Co", "Co", "Co", "Co", "Co", "Co", "Co", "Co", "Co", "Co", "Co", "Co", "Co", "Co", "Co", "Co", "Co", "Co", "Co", "Co", "Co", "Co", "Co", "Co", "Co", "Co", "Co", "Co", "Co", "Co", "Co", "Co", "Co", "Co", "Co", "Co", "Co", "Co", "Co", "Co", "Co", "Co", "Co", "Co", "Co", "Co", "Co", "Co", "Co"], "cell": [[6.178, 2.140122, 0.0], [1.2356, 6.420366, 0.0], [1.2356, -3.56687, 24.167073]], "positions": [[3.127527, 3.248201, 21.178889], [8.116674, 4.741154, 19.208649], [3.124199, -1.054919, 21.14915], [1.859579, -1.734115, 19.166225], [4.31695, 1.094653, 21.178968], [3.07833, 0.340166, 19.169534], [5.587178, 3.200912, 21.178414], [4.339121, 2.511234, 19.209732], [5.580511, -1.051913, 21.176065], [5.623924, 4.548843, 19.211181], [6.807695, 1.075869, 21.148121], [5.466042, 0.390687, 19.212233], [8.045588, 3.242593, 21.148959], [6.849029, 2.506895, 19.16885], [0.639313, 0.379508, 0.999838], [8.055957, 4.652981, 23.196905], [1.874027, 2.522935, 0.991362], [1.872645, -1.76059, 23.204457], [3.116447, 4.649808, 0.998618], [3.109347, 0.371962, 23.202252], [4.356422, 6.801074, 0.996724], [4.346601, 2.515151, 23.216539], [4.346056, 2.516624, 0.980847], [4.341286, -1.76593, 23.195013], [5.582621, 4.662641, 0.987308], [5.583314, 0.379142, 23.194345], [6.825326, 6.792219, 0.989613], [6.822884, 2.516751, 23.201791], [0.583503, 0.298097, 5.003816], [5.554257, 1.779965, 2.993118], [1.850226, 2.539031, 5.043683], [0.652956, 1.8126, 3.008544], [3.228312, 4.610225, 5.011698], [1.893807, 3.967248, 3.060776], [3.121248, 0.466679, 4.994584], [3.131939, 6.077263, 2.988723], [4.306711, 2.513736, 4.9986], [3.096417, 1.82739, 3.021668], [5.588811, 4.707885, 5.047483], [4.384572, 3.931514, 3.028556], [6.80852, 6.732993, 5.036526], [5.573563, 6.084762, 3.042926], [1.348494, -1.686014, 15.115341], [6.197523, 0.222514, 17.08184], [4.861191, 3.829751, 15.146537], [3.451137, 3.580616, 17.125802], [7.12812, 2.881537, 15.115414], [5.700281, 2.705761, 17.128611], [3.251574, -0.127189, 15.115237], [1.85275, -0.355728, 17.084431], [6.791556, 5.34831, 15.118237], [4.111294, -1.168514, 17.081729], [2.893422, 2.295484, 15.145938], [7.596772, 4.147662, 17.087337], [5.20852, 1.359725, 15.146002], [3.821175, 1.202496, 17.125522], [2.54901, 4.727986, 11.130569], [6.083966, 0.25761, 13.098997], [4.840824, 3.819723, 11.13634], [3.435733, 3.61073, 13.090961], [7.136667, 2.905197, 11.134316], [5.725219, 2.701534, 13.09051], [3.26401, -0.154153, 11.129402], [1.847411, -0.358982, 13.0775], [6.785921, 5.34922, 11.14937], [5.372797, 5.142786, 13.099372], [2.912402, 2.287415, 11.135999], [1.498016, 2.0852, 13.097538], [5.199469, 1.376575, 11.137699], [3.793014, 1.172627, 13.090976], [2.443168, 4.758145, 7.136628], [7.286867, 6.676967, 9.105818], [4.82931, 3.78719, 7.085586], [3.429732, 3.629474, 9.073131], [1.033977, 0.8411, 7.216098], [5.730781, 2.690632, 9.090802], [4.496221, 6.149516, 7.134909], [1.84294, -0.36631, 9.123241], [6.788558, 5.346499, 7.129639], [5.385119, 5.11783, 9.10052], [2.938075, 2.277298, 7.098474], [1.509099, 2.114702, 9.12052], [5.177945, 1.403224, 7.090141], [3.773555, 1.152931, 9.073981]]}, "relaxed_by_dft_angstrom": {"symbols": ["Co", "Co", "Co", "Co", "Co", "Co", "Co", "Co", "Co", "Co", "Co", "Co", "Co", "Co", "Co", "Co", "Co", "Co", "Co", "Co", "Co", "Co", "Co", "Co", "Co", "Co", "Co", "Co", "Al", "Co", "Co", "Co", "Co", "Co", "Co", "Co", "Co", "Co", "Co", "Co", "Co", "Co", "Co", "Co", "Co", "Co", "Co", "Co", "Co", "Co", "Co", "Co", "Co", "Co", "Co", "Co", "Co", "Co", "Co", "Co", "Co", "Co", "Co", "Co", "Co", "Co", "Co", "Co", "Co", "Co", "Co", "Co", "Co", "Co", "Co", "Co", "Co", "Co", "Co", "Co", "Co", "Co", "Co", "Co"], "cell": [[6.178, 2.140122, 0.0], [1.2356, 6.420366, 0.0], [1.2356, -3.56687, 24.167073]], "positions": [[3.124408, 3.247608, 21.193697], [8.11898, 4.747219, 19.206761], [3.121811, -1.053524, 21.157185], [1.857117, -1.730323, 19.161799], [4.318679, 1.094503, 21.188506], [3.077978, 0.339979, 19.171208], [5.584164, 3.203805, 21.191576], [4.338168, 2.515625, 19.208662], [5.578512, -1.050945, 21.183713], [5.628008, 4.54879, 19.212507], [6.80761, 1.07772, 21.159248], [5.464104, 0.394396, 19.209323], [8.043944, 3.242092, 21.159953], [6.852272, 2.508678, 19.172258], [0.636995, 0.380261, 1.008346], [8.052278, 4.651889, 23.189347], [1.871034, 2.523496, 1.004476], [1.872513, -1.757453, 23.19671], [3.113164, 4.648185, 1.008307], [3.107595, 0.373127, 23.187947], [4.355911, 6.801839, 1.014786], [4.34636, 2.513359, 23.208887], [4.342085, 2.517481, 0.993947], [4.339058, -1.766725, 23.183811], [5.579182, 4.661911, 0.999655], [5.58299, 0.378562, 23.180233], [6.821474, 6.788731, 1.005916], [6.821616, 2.515923, 23.195645], [0.596633, 0.286452, 4.972382], [5.551228, 1.781149, 2.960096], [1.852692, 2.537067, 5.042953], [0.656141, 1.823052, 2.978686], [3.234847, 4.607188, 5.026553], [1.898658, 3.976624, 3.052622], [3.125241, 0.458945, 5.008916], [3.136812, 6.074895, 2.961705], [4.310492, 2.516159, 5.013484], [3.096679, 1.827443, 3.016888], [5.601217, 4.705356, 5.054407], [4.387276, 3.931188, 3.025961], [6.809123, 6.72966, 5.038421], [5.575481, 6.079833, 3.034945], [1.348311, -1.685389, 15.111779], [6.198109, 0.219069, 17.080704], [4.861025, 3.828696, 15.146596], [3.45258, 3.580101, 17.126683], [7.127868, 2.881362, 15.114889], [5.700283, 2.704595, 17.136094], [3.252836, -0.128417, 15.113218], [1.851148, -0.355171, 17.088945], [6.791295, 5.346945, 15.118408], [4.110603, -1.166876, 17.085406], [2.893722, 2.293785, 15.145566], [7.595473, 4.148117, 17.088476], [5.209206, 1.360166, 15.144232], [3.82104, 1.202258, 17.12896], [2.54969, 4.72623, 11.13025], [6.08374, 0.255677, 13.101792], [4.841691, 3.816542, 11.135589], [3.43666, 3.609051, 13.096043], [7.135468, 2.902523, 11.129156], [5.725442, 2.699327, 13.095225], [3.263074, -0.153879, 11.126728], [1.84677, -0.35949, 13.080613], [6.786678, 5.345631, 11.143803], [5.37222, 5.141166, 13.100517], [2.909912, 2.285381, 11.132801], [1.498706, 2.083844, 13.099157], [5.201237, 1.375281, 11.135476], [3.792773, 1.171503, 13.094432], [2.443991, 4.760483, 7.14234], [7.283827, 6.681727, 9.107429], [4.817211, 3.788069, 7.07943], [3.4269, 3.631046, 9.076002], [1.03082, 0.837865, 7.197241], [5.729639, 2.697167, 9.083471], [4.501213, 6.153225, 7.146039], [1.841951, -0.362595, 9.118827], [6.789143, 5.342653, 7.130586], [5.382918, 5.120195, 9.111843], [2.933794, 2.277527, 7.098934], [1.509057, 2.112934, 9.114882], [5.176951, 1.408457, 7.078893], [3.777545, 1.154999, 9.078409]]}}, {"cell": "Σ7(0001) twist boundary with one Al", "site": "in place of one Co, 0.1 Å from site 2, with like sites only 2.35 Å apart, 13 neighbours at 2.37–3.08 Å and the next at 3.46", "energy_from_the_grain_eV": 0.072, "dft_version": "0.2.0", "k_mesh": [5, 5, 2], "energy_eV": -426455.4947214388, "stress_GPa": [[-1.7448, -0.0516, -0.0873], [-0.0516, -1.7071, -0.184], [-0.0873, -0.184, -3.5999]], "total_site_moment_bohr_magnetons": 156.93, "start_made_by": "relaxation in the learned potential PET-OMat", "start_angstrom": {"symbols": ["Co", "Co", "Co", "Co", "Co", "Co", "Co", "Co", "Co", "Co", "Co", "Co", "Co", "Co", "Co", "Co", "Co", "Co", "Co", "Co", "Co", "Co", "Co", "Co", "Co", "Co", "Co", "Co", "Co", "Co", "Co", "Co", "Co", "Co", "Co", "Co", "Co", "Co", "Al", "Co", "Co", "Co", "Co", "Co", "Co", "Co", "Co", "Co", "Co", "Co", "Co", "Co", "Co", "Co", "Co", "Co", "Co", "Co", "Co", "Co", "Co", "Co", "Co", "Co", "Co", "Co", "Co", "Co", "Co", "Co", "Co", "Co", "Co", "Co", "Co", "Co", "Co", "Co", "Co", "Co", "Co", "Co", "Co", "Co"], "cell": [[6.178, 2.140122, 0.0], [1.2356, 6.420366, 0.0], [1.2356, -3.56687, 24.167073]], "positions": [[3.095398, 3.192816, 21.17997], [8.096332, 4.684229, 19.22036], [3.089438, -1.109275, 21.148574], [1.82341, -1.771162, 19.176558], [4.284621, 1.03923, 21.177379], [3.062747, 0.30147, 19.165854], [5.555974, 3.146305, 21.177874], [4.320287, 2.469857, 19.209564], [5.544914, -1.111981, 21.175565], [5.582689, 4.500811, 19.202121], [6.767835, 1.018915, 21.152533], [5.435542, 0.32273, 19.208585], [8.010732, 3.181889, 21.149145], [6.820667, 2.453397, 19.164222], [0.590957, 0.304741, 0.99838], [8.01445, 4.589168, 23.194239], [1.8259, 2.443823, 0.991046], [1.829804, -1.825095, 23.204783], [3.058464, 4.57811, 0.997728], [3.06546, 0.306664, 23.203303], [4.299285, 6.72748, 0.998947], [4.304979, 2.450134, 23.214686], [4.299804, 2.441551, 0.979816], [4.299091, -1.830851, 23.195152], [5.537159, 4.590941, 0.991582], [5.53936, 0.314072, 23.197735], [6.77207, 6.727936, 0.991432], [6.779469, 2.45262, 23.205772], [0.543196, 0.174497, 5.027532], [5.514934, 1.717721, 3.031777], [1.813452, 2.43852, 5.033852], [0.603375, 1.700177, 3.014589], [3.103766, 4.51171, 4.973196], [1.810303, 3.870993, 3.044509], [2.958697, 0.404562, 5.001822], [3.058566, 5.993524, 3.024553], [4.280721, 2.413478, 5.007057], [3.056208, 1.749979, 3.026856], [5.54665, 4.603225, 5.045416], [4.308097, 3.855707, 2.989171], [6.780668, 6.722803, 5.047936], [5.515095, 6.024801, 3.019769], [1.382908, -1.634582, 15.115417], [6.222317, 0.291328, 17.086327], [4.896546, 3.889573, 15.142602], [3.48327, 3.622561, 17.126596], [7.163462, 2.933743, 15.113793], [5.71891, 2.758748, 17.119424], [3.285957, -0.075123, 15.116923], [1.876983, -0.316918, 17.085149], [6.828186, 5.40792, 15.116971], [4.152962, -1.117329, 17.089169], [2.929853, 2.349719, 15.144312], [7.620167, 4.197788, 17.072124], [5.238821, 1.41628, 15.146783], [3.835192, 1.236551, 17.132234], [2.600826, 4.806063, 11.128325], [6.127434, 0.321686, 13.097695], [4.89314, 3.886184, 11.138111], [3.477978, 3.674306, 13.088882], [7.188712, 2.974995, 11.130206], [5.768323, 2.7636, 13.08951], [3.312736, -0.08218, 11.126932], [1.891244, -0.295869, 13.078087], [6.841555, 5.418659, 11.147323], [5.416509, 5.207049, 13.095829], [2.958519, 2.356956, 11.138889], [1.539412, 2.147274, 13.098225], [5.249984, 1.445283, 11.135622], [3.835715, 1.234473, 13.090335], [2.523881, 4.879634, 7.132776], [7.349759, 6.749638, 9.098981], [4.850286, 3.855893, 7.169366], [3.474387, 3.708304, 9.091773], [1.088667, 0.924795, 7.114888], [5.804055, 2.766266, 9.087999], [4.623307, 6.269779, 7.15081], [1.907864, -0.274279, 9.101268], [6.854223, 5.423892, 7.152679], [5.44165, 5.194156, 9.115619], [2.982181, 2.382062, 7.088148], [1.56331, 2.178188, 9.110002], [5.257196, 1.488186, 7.094393], [3.834062, 1.245534, 9.076857]]}, "relaxed_by_dft_angstrom": {"symbols": ["Co", "Co", "Co", "Co", "Co", "Co", "Co", "Co", "Co", "Co", "Co", "Co", "Co", "Co", "Co", "Co", "Co", "Co", "Co", "Co", "Co", "Co", "Co", "Co", "Co", "Co", "Co", "Co", "Co", "Co", "Co", "Co", "Co", "Co", "Co", "Co", "Co", "Co", "Al", "Co", "Co", "Co", "Co", "Co", "Co", "Co", "Co", "Co", "Co", "Co", "Co", "Co", "Co", "Co", "Co", "Co", "Co", "Co", "Co", "Co", "Co", "Co", "Co", "Co", "Co", "Co", "Co", "Co", "Co", "Co", "Co", "Co", "Co", "Co", "Co", "Co", "Co", "Co", "Co", "Co", "Co", "Co", "Co", "Co"], "cell": [[6.178, 2.140122, 0.0], [1.2356, 6.420366, 0.0], [1.2356, -3.56687, 24.167073]], "positions": [[3.092817, 3.188828, 21.194203], [8.092895, 4.690174, 19.219445], [3.089732, -1.10779, 21.155876], [1.816262, -1.767846, 19.186627], [4.284227, 1.042339, 21.185839], [3.056465, 0.299696, 19.166368], [5.556632, 3.14935, 21.184506], [4.320363, 2.466275, 19.210164], [5.542996, -1.11325, 21.185428], [5.576129, 4.497443, 19.195559], [6.766967, 1.020231, 21.170127], [5.429307, 0.317842, 19.214257], [8.009618, 3.179733, 21.154462], [6.817966, 2.454954, 19.152141], [0.596501, 0.311025, 1.009033], [8.016299, 4.592986, 23.182748], [1.825091, 2.451394, 1.009818], [1.833777, -1.823218, 23.194571], [3.063595, 4.579243, 1.010811], [3.064183, 0.309974, 23.193264], [4.305708, 6.731319, 1.019489], [4.308492, 2.451909, 23.206214], [4.306381, 2.446439, 0.993259], [4.298616, -1.827595, 23.197479], [5.542257, 4.593875, 0.984014], [5.538402, 0.316338, 23.187258], [6.77548, 6.729853, 1.007494], [6.781758, 2.458377, 23.198927], [0.567879, 0.172939, 5.033634], [5.524025, 1.729918, 3.021295], [1.8222, 2.45595, 5.019406], [0.608576, 1.713743, 3.000108], [3.131256, 4.520264, 4.992521], [1.82299, 3.891125, 3.04644], [2.974979, 0.432795, 4.980283], [3.070107, 6.008878, 3.018314], [4.302658, 2.42412, 5.006462], [3.070534, 1.76777, 3.002184], [5.572643, 4.61727, 5.056944], [4.316039, 3.879629, 2.970274], [6.788502, 6.730609, 5.066208], [5.529485, 6.033036, 2.993602], [1.382065, -1.639756, 15.116753], [6.226972, 0.294585, 17.095977], [4.895808, 3.889739, 15.137948], [3.485458, 3.626005, 17.139001], [7.1663, 2.931974, 15.106593], [5.719113, 2.760812, 17.110404], [3.285761, -0.076531, 15.117362], [1.884122, -0.316626, 17.088156], [6.829947, 5.406298, 15.117078], [4.160696, -1.113166, 17.085193], [2.933275, 2.34809, 15.144307], [7.622984, 4.198558, 17.071998], [5.238587, 1.413994, 15.148401], [3.837479, 1.239642, 17.140206], [2.596357, 4.800478, 11.123553], [6.126271, 0.32087, 13.098653], [4.887683, 3.880369, 11.136353], [3.474527, 3.671314, 13.091025], [7.181497, 2.96739, 11.130305], [5.7676, 2.759786, 13.093297], [3.306385, -0.090036, 11.125906], [1.891426, -0.299161, 13.082676], [6.837078, 5.409706, 11.145922], [5.415276, 5.203952, 13.099245], [2.95472, 2.349582, 11.134656], [1.538149, 2.144278, 13.10371], [5.23896, 1.438661, 11.130747], [3.833996, 1.233469, 13.094577], [2.504416, 4.867674, 7.140557], [7.338188, 6.737628, 9.114831], [4.823658, 3.840161, 7.167398], [3.461362, 3.695689, 9.097142], [1.072395, 0.920045, 7.116823], [5.790444, 2.759898, 9.087011], [4.608896, 6.226697, 7.111685], [1.899825, -0.282069, 9.093643], [6.84215, 5.415225, 7.15428], [5.42962, 5.189412, 9.120731], [2.970878, 2.361021, 7.064781], [1.558432, 2.168902, 9.107954], [5.242716, 1.47794, 7.106567], [3.820755, 1.232562, 9.067832]]}}], "run_times": ["r²SCAN lattice constants in the DFT code (2 atoms): 114 s on 16 vCPUs (AMD EPYC).", "r²SCAN equation of state in the DFT code (2 atoms): 35 s on 16 vCPUs (AMD EPYC).", "vibrations with the learned potential PET-OMat (96 atoms): 72 s on 16 vCPUs (AMD EPYC).", "search for sites, and vibrations, with the learned potential PET-OMat, 4 runs (80 to 96 atoms): 94 to 297 s each on 16 vCPUs (AMD EPYC).", "r²SCAN relaxation, 13 runs (80 to 96 atoms): 153 to 2,397 s each on 60 vCPUs (AMD EPYC).", "search for the boundary's structure with the learned potential PET-OMat, 3 runs (80 to 96 atoms): 78 to 117 s each on 16 vCPUs (Intel Xeon).", "r²SCAN relaxation (84 atoms): 2,105 s on 16 vCPUs (Intel Xeon)."]}